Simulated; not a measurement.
{"material": "F in hcp Co at 550 K", "family": "solutes at the grain boundaries of liners, plugs and other chip metals", "design": {"metal": "hcp Co", "solute": "F", "kelvin": 550}, "subject": "A solute's segregation to high-angle grain boundaries of a metal", "method": "The DFT code: r²SCAN with PAW at 420 eV and Gaussian smearing of 0.2 eV, extrapolated to none, with spin where the host is Co, and a starting spin on solutes that may keep one. One solute lies in a crystal of 96 to 128 atoms, or at one of three high-angle boundaries in a periodic bicrystal of 80 to 112. The learned potential PET-OMat (or PET-MAD, for Ti, and for O and F in Co, Mo and W) picks up to four sites at each, and DFT relaxes them. The boundaries' widths, the harmonic vibrations and the thermal expansion come from such a potential. White and Coghlan's isotherm combines the sites. Each energy is corrected, from DFT's stress, for the strain that the cell would release if the grain could swell or the boundary widen. The boundary's stiffness is the potential's.", "check_against_measurements": {"summary": "No usable free energy of one solute was found measured in any of these metals, so the checks are on others. On fourteen pairs in Cu, Ni, Al, Pt and Nb, the change between two solutes was 0.28 eV off, against 0.46 for predicting no change, and on ten in Fe it was 0.55 against 0.35, mostly since P and S were 1.1 and 0.7 eV too strong, with nearly every large change in the right direction. The measured values were about 0.6 of ours, so the error grows with the strength. Four pairs in hcp metals were checked, which is too few for a verdict. Ca and Y in Mg (−0.37 and −0.25 eV) were near the −0.32 and −0.27 that we derived from single boundaries' profiles (Mouhib 2024, whose own value from the peak is about −0.16, and Robson 2016). Co and Cr in Zr were too strong by 1.2 and 0.5 eV, against tracer diffusion's −0.07 and 0 (Corvalán Moya 2007), and the cause is unchecked. In an as-grown Ru film, which needn't be at equilibrium, one impurity that segregates in our calculation wasn't enriched at the boundaries (Wang and co-workers). Nothing checks the deepest site or the added volume, and the clean boundaries' energies, which the reports print, failed a check against hot metals, by threefold in W and Mo.", "properties": {"free energy of segregation to the boundaries": {"bar": "unchecked", "least_change_taken_as_resolved": "0.7 eV"}}, "failed": {"a clean boundary's energy": "an error in a change of 0.60 in the logarithm, against a bar of 0.30 and 0.50 for predicting no change"}}, "limits": "Three ordered boundaries stand for a polycrystal's. The sites fill independently, so solutes neither attract nor repel one another, beyond their own images 5 to 10 Å away. Whether the solute would dissolve or precipitate isn't tested. A site is set aside if the boundary rebuilds around it and stays so without the solute. In the small cell one grain can slide about 1 Å towards a solute. Such sites are kept, and their number is rough. A solute with no preference comes out near −0.05 eV, since the sites that are counted can make several monolayers. The boundaries in Ti, hcp Co and Au include twins or other boundaries of low energy, since some that are more general rebuild in the potential. r²SCAN in the DFT code gives hcp Co a fault of −75 mJ/m², against a measured 27 (Korner 1983), and magnetises Pd, which is held nonmagnetic here. The causes are unchecked. A solute with spin starts from one state in each cell, and no lower one is sought. In test cells of non-magnetic metals, of which only Cu's had a grain boundary, other starts lowered none by more than 0.13 eV, except Co in Au (0.7 eV). At the twist boundaries of Ti and hcp Co, the k-mesh lacks some of the cell's symmetry along its long axis, which the DFT code may warn of. The effect wasn't measured.", "values": [{"property": "volume that one dissolved atom adds", "value": 2.998, "unit": "Å³"}, {"property": "free energy of segregation to the boundaries", "value": -0.694, "unit": "eV"}, {"property": "segregation energy at the deepest site that was calculated", "value": -0.836, "unit": "eV"}], "free_energy_of_segregation_eV_by_kelvin": {"400": -0.722, "500": -0.703, "600": -0.685, "700": -0.669, "800": -0.654, "900": -0.64}, "report": "Co is hcp here, with a = 2.471 Å, c = 4.017 Å and a bulk modulus of 233 GPa, and is ferromagnetic, with 1.89 µB an atom.\nIn the grain, F (in place of one Co, 4 neighbours at 2.13–2.31 Å and the next at 2.55) changes the volume by +3.00 Å³, or +28% of one Co atom's. The learned potential PET-MAD relaxed that cell, and r²SCAN relaxed it further.\nThe energy to move one F from the grain to each site, without vibrations, so that a negative one attracts it. The learned potential PET-MAD picked and first relaxed these sites, and r²SCAN in the DFT code relaxed them further wherever its forces asked for that. A site's number names a place in that clean boundary, and is the same for every solute in this metal. Its count can take in other sites that are nearly alike.\n  (11-22) twin, clean 0.46 J/m² at 0 K:\n    -0.76 eV, counted as 9.9 sites/nm² (in place of one Co, 0.7 Å from site 1, with like sites only 2.31 Å apart, 4 neighbours at 2.03–2.21 Å and the next at 2.60)\n    -0.46 eV, counted as 9.9 sites/nm² (in place of one Co, 1.0 Å from site 3, with like sites only 2.48 Å apart, 4 neighbours at 2.04–2.12 Å and the next at 2.72)\n    -0.26 eV, counted as 19.8 sites/nm² (in place of one Co, 0.8 Å from site 2, with like sites only 2.46 Å apart, 4 neighbours at 2.08–2.17 Å and the next at 2.46), with an unstable mode in the potential\n  (10-13) twin, clean 0.31 J/m² at 0 K:\n    -0.68 eV, counted as 5.3 sites/nm² (in place of one Co, 0.7 Å from site 1, with like sites only 2.33 Å apart, 4 neighbours at 2.03–2.14 Å and the next at 2.62)\n    -0.63 eV, counted as 5.3 sites/nm² (in place of one Co, 0.7 Å from site 1, with like sites only 2.33 Å apart, 4 neighbours at 2.02–2.16 Å and the next at 2.62)\n    -0.47 eV, counted as 5.3 sites/nm² (in place of one Co, 0.7 Å from site 4, with like sites only 2.47 Å apart, 4 neighbours at 2.03–2.26 Å and the next at 2.56)\n  Σ7(0001) twist, clean 0.39 J/m² at 0 K:\n    -0.84 eV, counted as 16.2 sites/nm² (in place of one Co, with the grains slid, 5 neighbours at 2.15–2.28 Å and the next at 2.58)\n    -0.83 eV, counted as 5.4 sites/nm² (in place of one Co, with the grains slid, 10 neighbours at 2.18–2.81 Å and the next at 3.13)\nTo the three boundaries together, at 550 K and a quarter of a monolayer, the free energy of segregation is -0.69 eV. It would be -0.77 without the vibrations and thermal expansion, which are the learned potential's, on the structures that it relaxed.", "cells": [{"cell": "clean grain", "dft_version": "0.2.0", "k_mesh": [3, 3, 3], "energy_eV": -492626.53589688503, "stress_GPa": [[-0.157, -0.0, 0.0], [-0.0, -0.157, -0.0], [0.0, -0.0, -0.4841]], "total_site_moment_bohr_magnetons": 181.34, "start_made_by": "the ideal lattice", "start_angstrom": {"symbols": ["Co", "Co", "Co", "Co", "Co", "Co", "Co", "Co", "Co", "Co", "Co", "Co", "Co", "Co", "Co", "Co", "Co", "Co", "Co", "Co", "Co", "Co", "Co", "Co", "Co", "Co", "Co", "Co", "Co", "Co", "Co", "Co", "Co", "Co", "Co", "Co", "Co", "Co", "Co", "Co", "Co", "Co", "Co", "Co", "Co", "Co", "Co", "Co", "Co", "Co", "Co", "Co", "Co", "Co", "Co", "Co", "Co", "Co", "Co", "Co", "Co", "Co", "Co", "Co", "Co", "Co", "Co", "Co", "Co", "Co", "Co", "Co", "Co", "Co", "Co", "Co", "Co", "Co", "Co", "Co", "Co", "Co", "Co", "Co", "Co", "Co", "Co", "Co", "Co", "Co", "Co", "Co", "Co", "Co", "Co", "Co"], "cell": [[9.8848, 0.0, 0.0], [-4.9424, 8.560488, 0.0], [0.0, 0.0, 12.0507]], "positions": [[0.0, 0.0, 0.0], [0.0, 1.426748, 2.00845], [0.0, 0.0, 4.0169], [0.0, 1.426748, 6.02535], [0.0, 0.0, 8.0338], [0.0, 1.426748, 10.04225], [-1.2356, 2.140122, 0.0], [-1.2356, 3.56687, 2.00845], [-1.2356, 2.140122, 4.0169], [-1.2356, 3.56687, 6.02535], [-1.2356, 2.140122, 8.0338], [-1.2356, 3.56687, 10.04225], [-2.4712, 4.280244, 0.0], [-2.4712, 5.706992, 2.00845], [-2.4712, 4.280244, 4.0169], [-2.4712, 5.706992, 6.02535], [-2.4712, 4.280244, 8.0338], [-2.4712, 5.706992, 10.04225], [-3.7068, 6.420366, 0.0], [-3.7068, 7.847114, 2.00845], [-3.7068, 6.420366, 4.0169], [-3.7068, 7.847114, 6.02535], [-3.7068, 6.420366, 8.0338], [-3.7068, 7.847114, 10.04225], [2.4712, 0.0, 0.0], [2.4712, 1.426748, 2.00845], [2.4712, 0.0, 4.0169], [2.4712, 1.426748, 6.02535], [2.4712, 0.0, 8.0338], [2.4712, 1.426748, 10.04225], [1.2356, 2.140122, 0.0], [1.2356, 3.56687, 2.00845], [1.2356, 2.140122, 4.0169], [1.2356, 3.56687, 6.02535], [1.2356, 2.140122, 8.0338], [1.2356, 3.56687, 10.04225], [0.0, 4.280244, 0.0], [0.0, 5.706992, 2.00845], [0.0, 4.280244, 4.0169], [0.0, 5.706992, 6.02535], [0.0, 4.280244, 8.0338], [0.0, 5.706992, 10.04225], [-1.2356, 6.420366, 0.0], [-1.2356, 7.847114, 2.00845], [-1.2356, 6.420366, 4.0169], [-1.2356, 7.847114, 6.02535], [-1.2356, 6.420366, 8.0338], [-1.2356, 7.847114, 10.04225], [4.9424, 0.0, 0.0], [4.9424, 1.426748, 2.00845], [4.9424, 0.0, 4.0169], [4.9424, 1.426748, 6.02535], [4.9424, 0.0, 8.0338], [4.9424, 1.426748, 10.04225], [3.7068, 2.140122, 0.0], [3.7068, 3.56687, 2.00845], [3.7068, 2.140122, 4.0169], [3.7068, 3.56687, 6.02535], [3.7068, 2.140122, 8.0338], [3.7068, 3.56687, 10.04225], [2.4712, 4.280244, 0.0], [2.4712, 5.706992, 2.00845], [2.4712, 4.280244, 4.0169], [2.4712, 5.706992, 6.02535], [2.4712, 4.280244, 8.0338], [2.4712, 5.706992, 10.04225], [1.2356, 6.420366, 0.0], [1.2356, 7.847114, 2.00845], [1.2356, 6.420366, 4.0169], [1.2356, 7.847114, 6.02535], [1.2356, 6.420366, 8.0338], [1.2356, 7.847114, 10.04225], [7.4136, 0.0, 0.0], [7.4136, 1.426748, 2.00845], [7.4136, 0.0, 4.0169], [7.4136, 1.426748, 6.02535], [7.4136, 0.0, 8.0338], [7.4136, 1.426748, 10.04225], [6.178, 2.140122, 0.0], [6.178, 3.56687, 2.00845], [6.178, 2.140122, 4.0169], [6.178, 3.56687, 6.02535], [6.178, 2.140122, 8.0338], [6.178, 3.56687, 10.04225], [4.9424, 4.280244, 0.0], [4.9424, 5.706992, 2.00845], [4.9424, 4.280244, 4.0169], [4.9424, 5.706992, 6.02535], [4.9424, 4.280244, 8.0338], [4.9424, 5.706992, 10.04225], [3.7068, 6.420366, 0.0], [3.7068, 7.847114, 2.00845], [3.7068, 6.420366, 4.0169], [3.7068, 7.847114, 6.02535], [3.7068, 6.420366, 8.0338], [3.7068, 7.847114, 10.04225]]}, "relaxed_by_dft_angstrom": {"symbols": ["Co", "Co", "Co", "Co", "Co", "Co", "Co", "Co", "Co", "Co", "Co", "Co", "Co", "Co", "Co", "Co", "Co", "Co", "Co", "Co", "Co", "Co", "Co", "Co", "Co", "Co", "Co", "Co", "Co", "Co", "Co", "Co", "Co", "Co", "Co", "Co", "Co", "Co", "Co", "Co", "Co", "Co", "Co", "Co", "Co", "Co", "Co", "Co", "Co", "Co", "Co", "Co", "Co", "Co", "Co", "Co", "Co", "Co", "Co", "Co", "Co", "Co", "Co", "Co", "Co", "Co", "Co", "Co", "Co", "Co", "Co", "Co", "Co", "Co", "Co", "Co", "Co", "Co", "Co", "Co", "Co", "Co", "Co", "Co", "Co", "Co", "Co", "Co", "Co", "Co", "Co", "Co", "Co", "Co", "Co", "Co"], "cell": [[9.8848, 0.0, 0.0], [-4.9424, 8.560488, 0.0], [0.0, 0.0, 12.0507]], "positions": [[-0.0, 0.0, -0.0], [-0.0, 1.426748, 2.00845], [-0.0, 0.0, 4.0169], [-0.0, 1.426748, 6.02535], [-0.0, 0.0, 8.0338], [-0.0, 1.426748, 10.04225], [-1.2356, 2.140122, -0.0], [-1.2356, 3.56687, 2.00845], [-1.2356, 2.140122, 4.0169], [-1.2356, 3.56687, 6.02535], [-1.2356, 2.140122, 8.0338], [-1.2356, 3.56687, 10.04225], [-2.4712, 4.280244, -0.0], [-2.4712, 5.706992, 2.00845], [-2.4712, 4.280244, 4.0169], [-2.4712, 5.706992, 6.02535], [-2.4712, 4.280244, 8.0338], [-2.4712, 5.706992, 10.04225], [-3.7068, 6.420366, -0.0], [-3.7068, 7.847114, 2.00845], [-3.7068, 6.420366, 4.0169], [-3.7068, 7.847114, 6.02535], [-3.7068, 6.420366, 8.0338], [-3.7068, 7.847114, 10.04225], [2.4712, 0.0, -0.0], [2.4712, 1.426748, 2.00845], [2.4712, 0.0, 4.0169], [2.4712, 1.426748, 6.02535], [2.4712, 0.0, 8.0338], [2.4712, 1.426748, 10.04225], [1.2356, 2.140122, -0.0], [1.2356, 3.56687, 2.00845], [1.2356, 2.140122, 4.0169], [1.2356, 3.56687, 6.02535], [1.2356, 2.140122, 8.0338], [1.2356, 3.56687, 10.04225], [-0.0, 4.280244, -0.0], [-0.0, 5.706992, 2.00845], [-0.0, 4.280244, 4.0169], [-0.0, 5.706992, 6.02535], [-0.0, 4.280244, 8.0338], [-0.0, 5.706992, 10.04225], [-1.2356, 6.420366, -0.0], [-1.2356, 7.847114, 2.00845], [-1.2356, 6.420366, 4.0169], [-1.2356, 7.847114, 6.02535], [-1.2356, 6.420366, 8.0338], [-1.2356, 7.847114, 10.04225], [4.9424, 0.0, -0.0], [4.9424, 1.426748, 2.00845], [4.9424, 0.0, 4.0169], [4.9424, 1.426748, 6.02535], [4.9424, 0.0, 8.0338], [4.9424, 1.426748, 10.04225], [3.7068, 2.140122, -0.0], [3.7068, 3.56687, 2.00845], [3.7068, 2.140122, 4.0169], [3.7068, 3.56687, 6.02535], [3.7068, 2.140122, 8.0338], [3.7068, 3.56687, 10.04225], [2.4712, 4.280244, -0.0], [2.4712, 5.706992, 2.00845], [2.4712, 4.280244, 4.0169], [2.4712, 5.706992, 6.02535], [2.4712, 4.280244, 8.0338], [2.4712, 5.706992, 10.04225], [1.2356, 6.420366, -0.0], [1.2356, 7.847114, 2.00845], [1.2356, 6.420366, 4.0169], [1.2356, 7.847114, 6.02535], [1.2356, 6.420366, 8.0338], [1.2356, 7.847114, 10.04225], [7.4136, 0.0, -0.0], [7.4136, 1.426748, 2.00845], [7.4136, 0.0, 4.0169], [7.4136, 1.426748, 6.02535], [7.4136, 0.0, 8.0338], [7.4136, 1.426748, 10.04225], [6.178, 2.140122, -0.0], [6.178, 3.56687, 2.00845], [6.178, 2.140122, 4.0169], [6.178, 3.56687, 6.02535], [6.178, 2.140122, 8.0338], [6.178, 3.56687, 10.04225], [4.9424, 4.280244, -0.0], [4.9424, 5.706992, 2.00845], [4.9424, 4.280244, 4.0169], [4.9424, 5.706992, 6.02535], [4.9424, 4.280244, 8.0338], [4.9424, 5.706992, 10.04225], [3.7068, 6.420366, -0.0], [3.7068, 7.847114, 2.00845], [3.7068, 6.420366, 4.0169], [3.7068, 7.847114, 6.02535], [3.7068, 6.420366, 8.0338], [3.7068, 7.847114, 10.04225]]}}, {"cell": "grain with one F", "site": "in place of one Co, 4 neighbours at 2.13–2.31 Å and the next at 2.55", "energy_from_the_grain_eV": 0.0, "dft_version": "0.2.0", "k_mesh": [3, 3, 3], "energy_eV": -488301.65408181015, "stress_GPa": [[-1.1217, 0.121, 0.0412], [0.121, -0.982, -0.0238], [0.0412, -0.0238, -0.746]], "total_site_moment_bohr_magnetons": 180.38, "start_made_by": "relaxation in the learned potential PET-MAD", "start_angstrom": {"symbols": ["F", "Co", "Co", "Co", "Co", "Co", "Co", "Co", "Co", "Co", "Co", "Co", "Co", "Co", "Co", "Co", "Co", "Co", "Co", "Co", "Co", "Co", "Co", "Co", "Co", "Co", "Co", "Co", "Co", "Co", "Co", "Co", "Co", "Co", "Co", "Co", "Co", "Co", "Co", "Co", "Co", "Co", "Co", "Co", "Co", "Co", "Co", "Co", "Co", "Co", "Co", "Co", "Co", "Co", "Co", "Co", "Co", "Co", "Co", "Co", "Co", "Co", "Co", "Co", "Co", "Co", "Co", "Co", "Co", "Co", "Co", "Co", "Co", "Co", "Co", "Co", "Co", "Co", "Co", "Co", "Co", "Co", "Co", "Co", "Co", "Co", "Co", "Co", "Co", "Co", "Co", "Co", "Co", "Co", "Co", "Co"], "cell": [[9.8848, 0.0, 0.0], [-4.9424, 8.560488, 0.0], [0.0, 0.0, 12.0507]], "positions": [[0.55949, -0.31858, -0.155598], [-0.004492, 1.440454, 2.012383], [-0.011771, 0.011237, 4.009384], [-0.007969, 1.438678, 6.027873], [-0.025205, 0.018994, 8.036983], [-0.020179, 1.467778, 10.021489], [-1.228812, 2.130122, 0.003714], [-1.23474, 3.565277, 2.011759], [-1.242823, 2.148809, 4.025117], [-1.243641, 3.576782, 6.030722], [-1.249524, 2.155554, 8.031385], [-1.243609, 3.573628, 10.051928], [-2.482911, 4.290489, 0.01051], [-2.467579, 5.706861, 2.030759], [-2.477254, 4.281588, 4.026477], [-2.477211, 5.714454, 6.03336], [-2.481705, 4.285984, 8.039628], [-2.472619, 5.713284, 10.042723], [-3.690574, 6.325282, 0.022135], [-3.693967, 7.844147, 2.089386], [-3.711836, 6.422979, 4.0368], [-3.715907, 7.856813, 6.031368], [-3.714233, 6.428659, 8.039846], [-3.737158, 7.869083, 9.985151], [2.565505, 0.040152, 0.022135], [2.450723, 1.434105, 2.018285], [2.470266, 0.009717, 4.0368], [2.463886, 1.436292, 6.030787], [2.464148, 0.008953, 8.039846], [2.453901, 1.442311, 10.048132], [1.249476, 2.191541, 0.008804], [1.22704, 3.576087, 2.022076], [1.23251, 2.149752, 4.026497], [1.227923, 3.577222, 6.030529], [1.231175, 2.153382, 8.03112], [1.224397, 3.57946, 10.043187], [-0.007155, 4.283278, 0.00831], [0.001091, 5.710804, 2.018651], [-0.006527, 4.285674, 4.024575], [-0.006885, 5.715409, 6.032014], [-0.008878, 4.289054, 8.03835], [-0.006562, 5.715222, 10.047485], [-1.233051, 6.423336, 0.008266], [-1.229829, 7.850706, 2.030759], [-1.238735, 6.426617, 4.029648], [-1.241221, 7.855251, 6.03336], [-1.239015, 6.426779, 8.038247], [-1.237912, 7.851859, 10.042723], [4.931518, 0.011682, 0.01051], [4.94362, 1.436038, 2.017255], [4.942056, 0.011233, 4.026477], [4.935868, 1.435123, 6.032291], [4.936023, 0.01289, 8.039628], [4.937577, 1.437102, 10.048362], [3.712661, 2.160092, 0.008058], [3.699649, 3.57544, 2.022905], [3.706401, 2.148603, 4.025463], [3.700198, 3.575123, 6.031826], [3.703189, 2.150492, 8.037864], [3.700069, 3.575198, 10.042987], [2.463536, 4.28911, 0.010338], [2.462785, 5.716459, 2.022076], [2.468344, 4.286334, 4.02523], [2.462243, 5.715127, 6.030529], [2.467396, 4.286882, 8.035393], [2.458542, 5.717062, 10.043187], [1.233242, 6.431708, 0.00831], [1.241256, 7.853828, 2.011759], [1.231481, 6.429966, 4.024575], [1.226842, 7.855784, 6.030722], [1.227378, 6.430312, 8.03835], [1.229589, 7.857333, 10.051928], [7.429501, 0.005783, 0.003714], [7.43257, 1.420237, 1.998203], [7.406311, 0.008574, 4.025117], [7.406905, 1.435055, 6.029662], [7.39712, 0.011004, 8.031385], [7.422994, 1.425766, 10.061787], [6.190558, 2.137313, 0.007092], [6.174411, 3.567831, 2.017255], [6.173188, 2.147342, 4.022107], [6.171327, 3.575002, 6.032291], [6.167413, 2.150676, 8.041152], [6.170469, 3.572532, 10.048362], [4.931882, 4.271846, 0.008058], [4.929637, 5.72771, 2.018285], [4.938702, 4.283012, 4.025463], [4.934324, 5.715217, 6.030787], [4.93546, 4.284848, 8.037864], [4.924119, 5.720855, 10.048132], [3.673054, 6.389302, 0.008804], [3.696531, 7.850814, 2.012383], [3.700761, 6.424889, 4.026497], [3.69633, 7.854713, 6.027873], [3.696951, 6.42423, 8.03112], [3.665025, 7.850737, 10.021489]]}, "relaxed_by_dft_angstrom": {"symbols": ["F", "Co", "Co", "Co", "Co", "Co", "Co", "Co", "Co", "Co", "Co", "Co", "Co", "Co", "Co", "Co", "Co", "Co", "Co", "Co", "Co", "Co", "Co", "Co", "Co", "Co", "Co", "Co", "Co", "Co", "Co", "Co", "Co", "Co", "Co", "Co", "Co", "Co", "Co", "Co", "Co", "Co", "Co", "Co", "Co", "Co", "Co", "Co", "Co", "Co", "Co", "Co", "Co", "Co", "Co", "Co", "Co", "Co", "Co", "Co", "Co", "Co", "Co", "Co", "Co", "Co", "Co", "Co", "Co", "Co", "Co", "Co", "Co", "Co", "Co", "Co", "Co", "Co", "Co", "Co", "Co", "Co", "Co", "Co", "Co", "Co", "Co", "Co", "Co", "Co", "Co", "Co", "Co", "Co", "Co", "Co"], "cell": [[9.8848, 0.0, 0.0], [-4.9424, 8.560488, 0.0], [0.0, 0.0, 12.0507]], "positions": [[0.419171, -0.237567, -0.085592], [-0.022173, 1.454698, 2.015393], [-0.004728, 0.007171, 4.075186], [-0.004548, 1.43747, 6.029203], [-0.003363, 0.006383, 7.999542], [-0.016333, 1.465825, 10.039463], [-1.233966, 2.152968, 0.012308], [-1.241606, 3.583426, 2.017048], [-1.240892, 2.144758, 4.007256], [-1.240914, 3.571095, 6.029021], [-1.24063, 2.143376, 8.058712], [-1.239723, 3.581508, 10.04329], [-2.465357, 4.256966, 0.007721], [-2.474679, 5.71007, 2.011514], [-2.47339, 4.286958, 4.0246], [-2.477008, 5.713472, 6.027223], [-2.471391, 4.286232, 8.039198], [-2.472271, 5.706208, 10.044566], [-3.664238, 6.37341, 0.014205], [-3.723891, 7.861423, 2.035981], [-3.709258, 6.425658, 4.005217], [-3.704674, 7.850328, 6.026635], [-3.708693, 6.423303, 8.056978], [-3.705368, 7.850729, 10.008464], [2.536993, -0.00672, 0.014205], [2.460628, 1.441821, 2.014559], [2.469235, 0.006145, 4.005217], [2.464183, 1.430999, 6.027333], [2.471556, 0.006833, 8.056978], [2.467001, 1.442379, 10.042269], [1.224215, 2.183462, 0.012956], [1.233811, 3.578189, 2.017539], [1.230004, 2.143904, 4.010714], [1.23528, 3.569784, 6.028612], [1.232892, 2.143364, 8.055699], [1.237406, 3.577345, 10.043177], [-0.000605, 4.285883, 0.0075], [-0.003183, 5.713272, 2.019492], [-0.005001, 4.288124, 4.034271], [-0.002011, 5.712595, 6.032137], [-0.003439, 4.286544, 8.032857], [-0.000949, 5.711982, 10.038087], [-1.221056, 6.416411, 0.004992], [-1.236158, 7.85525, 2.011514], [-1.237695, 6.426017, 4.030739], [-1.240269, 7.855566, 6.027223], [-1.237153, 6.425704, 8.036577], [-1.23161, 7.855096, 10.044566], [4.969328, 0.013241, 0.007721], [4.93569, 1.434323, 2.015413], [4.939337, 0.005202, 4.0246], [4.936986, 1.43316, 6.029602], [4.940965, 0.003834, 8.039198], [4.94025, 1.433198, 10.04423], [3.71083, 2.143227, 0.006961], [3.706009, 3.571769, 2.008351], [3.699937, 2.14847, 4.032802], [3.70319, 3.573396, 6.029506], [3.70216, 2.147731, 8.033087], [3.708283, 3.570456, 10.050455], [2.477645, 4.280965, 0.008322], [2.46435, 5.709544, 2.017539], [2.463426, 4.289174, 4.024047], [2.472363, 5.712474, 6.028612], [2.464249, 4.288699, 8.041817], [2.466878, 5.706853, 10.043177], [1.23426, 6.424733, 0.0075], [1.222106, 7.8507, 2.017048], [1.230121, 6.42742, 4.034271], [1.233131, 7.856266, 6.029021], [1.232271, 6.426857, 8.032857], [1.224708, 7.850028, 10.04329], [7.407139, -0.001176, 0.012308], [7.400449, 1.438782, 2.016595], [7.410786, 0.008928, 4.007256], [7.410291, 1.4331, 6.028401], [7.412113, 0.009391, 8.058712], [7.405787, 1.435701, 10.047982], [6.166471, 2.15122, 0.00866], [6.171932, 3.575556, 2.015413], [6.170583, 2.148846, 4.032981], [6.173587, 3.575015, 6.029602], [6.172476, 2.147753, 8.032422], [6.175186, 3.57217, 10.04423], [4.945572, 4.281864, 0.006961], [4.927907, 5.715274, 2.014559], [4.935585, 4.288676, 4.032802], [4.939056, 5.717606, 6.027333], [4.937337, 4.287121, 8.033087], [4.93061, 5.709475, 10.042269], [3.667421, 6.415218, 0.012956], [3.675354, 7.859004, 2.015393], [3.704573, 6.429984, 4.010714], [3.699087, 7.852354, 6.029203], [3.706485, 6.427753, 8.055699], [3.668638, 7.848382, 10.039463]]}}, {"cell": "clean (11-22) twin boundary", "dft_version": "0.2.0", "k_mesh": [5, 5, 2], "energy_eV": -410519.5424346271, "stress_GPa": [[1.3604, -0.0, -0.0], [-0.0, 0.4799, -0.1752], [-0.0, -0.1752, 0.0908]], "total_site_moment_bohr_magnetons": 152.52, "start_made_by": "relaxation in the learned potential PET-OMat", "start_angstrom": {"symbols": ["Co", "Co", "Co", "Co", "Co", "Co", "Co", "Co", "Co", "Co", "Co", "Co", "Co", "Co", "Co", "Co", "Co", "Co", "Co", "Co", "Co", "Co", "Co", "Co", "Co", "Co", "Co", "Co", "Co", "Co", "Co", "Co", "Co", "Co", "Co", "Co", "Co", "Co", "Co", "Co", "Co", "Co", "Co", "Co", "Co", "Co", "Co", "Co", "Co", "Co", "Co", "Co", "Co", "Co", "Co", "Co", "Co", "Co", "Co", "Co", "Co", "Co", "Co", "Co", "Co", "Co", "Co", "Co", "Co", "Co", "Co", "Co", "Co", "Co", "Co", "Co", "Co", "Co", "Co", "Co"], "cell": [[4.280244, 4.716176, -0.0], [-4.280244, 4.716176, -0.0], [0.0, 0.786029, 21.322806]], "positions": [[0.723944, 2.575243, 16.57412], [1.429356, 4.933331, 16.57412], [-1.423323, 6.639956, 17.659697], [-0.703622, 8.998044, 17.659697], [-3.556902, 5.983425, 18.693677], [1.429957, 3.625337, 18.693677], [2.86173, 5.321001, 19.757704], [-0.70843, 7.679089, 19.757704], [0.722395, 4.665199, 20.803039], [-2.849339, 7.023287, 20.803039], [2.862517, 3.218918, 0.538792], [-0.709217, 5.577006, 0.538792], [0.721608, 2.563116, 1.584127], [-2.848552, 4.921204, 1.584127], [-1.41678, 6.616868, 2.648154], [3.570079, 4.25878, 2.648154], [0.716799, 1.244161, 3.682134], [1.4365, 3.602249, 3.682134], [-1.416178, 5.308874, 4.767712], [-0.710766, 7.666962, 4.767712], [3.580911, 5.60091, 15.579038], [-1.427612, 7.958998, 15.579038], [0.703545, 3.863299, 14.423604], [-2.830489, 6.221387, 14.423604], [-1.425213, 7.945922, 13.262714], [-0.701731, 5.587834, 13.262714], [0.724181, 2.568097, 12.275909], [1.429119, 4.926185, 12.275909], [-1.421159, 6.626844, 11.177672], [-0.705785, 8.984932, 11.177672], [0.718963, 1.257273, 10.164159], [1.434337, 3.615361, 10.164159], [-1.415941, 5.31602, 9.065922], [-0.711003, 7.674108, 9.065922], [0.714909, 4.65437, 8.079118], [1.438391, 2.296283, 8.079118], [2.843667, 4.020818, 6.918227], [-0.690367, 6.378906, 6.918227], [1.440789, 2.283207, 5.762793], [-3.567734, 4.641295, 5.762793], [0.723944, 7.291419, 16.57412], [-2.850888, 4.933331, 16.57412], [2.856921, 6.639956, 17.659697], [-0.703622, 4.281868, 17.659697], [0.723342, 5.983425, 18.693677], [1.429957, 8.341513, 18.693677], [-1.418514, 5.321001, 19.757704], [-0.70843, 2.962913, 19.757704], [0.722395, 9.381375, 20.803039], [1.430905, 7.023287, 20.803039], [-1.417727, 3.218918, 0.538792], [-0.709217, 0.86083, 0.538792], [0.721608, 7.279292, 1.584127], [1.431692, 4.921204, 1.584127], [-1.41678, 1.900692, 2.648154], [-0.710165, 4.25878, 2.648154], [0.716799, 5.960337, 3.682134], [-2.843743, 3.602249, 3.682134], [2.864065, 5.308874, 4.767712], [-0.710766, 2.950786, 4.767712], [-0.699333, 5.60091, 15.579038], [-1.427612, 3.242822, 15.579038], [0.703545, 8.579475, 14.423604], [1.449755, 6.221387, 14.423604], [-1.425213, 3.229747, 13.262714], [3.578513, 5.587834, 13.262714], [0.724181, 7.284273, 12.275909], [-2.851125, 4.926185, 12.275909], [2.859085, 6.626844, 11.177672], [-0.705785, 4.268756, 11.177672], [0.718963, 5.973449, 10.164159], [-2.845907, 3.615361, 10.164159], [2.864303, 5.31602, 9.065922], [-0.711003, 2.957932, 9.065922], [-3.565335, 4.65437, 8.079118], [1.438391, 7.012458, 8.079118], [-1.436577, 4.020818, 6.918227], [-0.690367, 1.66273, 6.918227], [1.440789, 6.999383, 5.762793], [0.71251, 4.641295, 5.762793]]}, "relaxed_by_dft_angstrom": {"symbols": ["Co", "Co", "Co", "Co", "Co", "Co", "Co", "Co", "Co", "Co", "Co", "Co", "Co", "Co", "Co", "Co", "Co", "Co", "Co", "Co", "Co", "Co", "Co", "Co", "Co", "Co", "Co", "Co", "Co", "Co", "Co", "Co", "Co", "Co", "Co", "Co", "Co", "Co", "Co", "Co", "Co", "Co", "Co", "Co", "Co", "Co", "Co", "Co", "Co", "Co", "Co", "Co", "Co", "Co", "Co", "Co", "Co", "Co", "Co", "Co", "Co", "Co", "Co", "Co", "Co", "Co", "Co", "Co", "Co", "Co", "Co", "Co", "Co", "Co", "Co", "Co", "Co", "Co", "Co", "Co"], "cell": [[4.280244, 4.716176, 0.0], [-4.280244, 4.716176, 0.0], [0.0, 0.786029, 21.322806]], "positions": [[0.732962, 2.529974, 16.562484], [1.420337, 4.888062, 16.562484], [-1.426936, 6.599823, 17.658093], [-0.700009, 8.957911, 17.658093], [-3.56011, 5.962594, 18.68955], [1.433165, 3.604506, 18.68955], [2.861705, 5.31477, 19.758347], [-0.708406, 7.672858, 19.758347], [0.724321, 4.660887, 20.80102], [-2.851266, 7.018975, 20.80102], [2.864443, 3.22323, 0.540811], [-0.711144, 5.581318, 0.540811], [0.721583, 2.569347, 1.583484], [-2.848528, 4.927435, 1.583484], [-1.419988, 6.637699, 2.652281], [3.573287, 4.279611, 2.652281], [0.713186, 1.284294, 3.683738], [1.440113, 3.642382, 3.683738], [-1.40716, 5.354143, 4.779347], [-0.719785, 7.712231, 4.779347], [3.563577, 5.572901, 15.574572], [-1.410278, 7.930989, 15.574572], [0.697778, 3.814383, 14.421093], [-2.824722, 6.172471, 14.421093], [-1.410593, 7.943969, 13.262418], [-0.716351, 5.585881, 13.262418], [0.733114, 2.537089, 12.284213], [1.420186, 4.895177, 12.284213], [-1.429402, 6.611504, 11.176826], [-0.697543, 8.969592, 11.176826], [0.71072, 1.272613, 10.165005], [1.442579, 3.630701, 10.165005], [-1.407008, 5.347028, 9.057618], [-0.719936, 7.705116, 9.057618], [0.729529, 4.656324, 8.079413], [1.423771, 2.298236, 8.079413], [2.8379, 4.069734, 6.920738], [-0.6846, 6.427822, 6.920738], [1.423455, 2.311216, 5.76726], [-3.5504, 4.669304, 5.76726], [0.732962, 7.24615, 16.562484], [-2.859907, 4.888062, 16.562484], [2.853308, 6.599823, 17.658093], [-0.700009, 4.241735, 17.658093], [0.720134, 5.962594, 18.68955], [1.433165, 8.320682, 18.68955], [-1.418539, 5.31477, 19.758347], [-0.708406, 2.956682, 19.758347], [0.724321, 9.377063, 20.80102], [1.428978, 7.018975, 20.80102], [-1.415801, 3.22323, 0.540811], [-0.711144, 0.865142, 0.540811], [0.721583, 7.285523, 1.583484], [1.431716, 4.927435, 1.583484], [-1.419988, 1.921523, 2.652281], [-0.706957, 4.279611, 2.652281], [0.713186, 6.00047, 3.683738], [-2.840131, 3.642382, 3.683738], [2.873084, 5.354143, 4.779347], [-0.719785, 2.996055, 4.779347], [-0.716667, 5.572901, 15.574572], [-1.410278, 3.214813, 15.574572], [0.697778, 8.530559, 14.421093], [1.455522, 6.172471, 14.421093], [-1.410593, 3.227793, 13.262418], [3.563893, 5.585881, 13.262418], [0.733114, 7.253265, 12.284213], [-2.860058, 4.895177, 12.284213], [2.850842, 6.611504, 11.176826], [-0.697543, 4.253416, 11.176826], [0.71072, 5.988789, 10.165005], [-2.837665, 3.630701, 10.165005], [2.873236, 5.347028, 9.057618], [-0.719936, 2.98894, 9.057618], [-3.550715, 4.656324, 8.079413], [1.423771, 7.014412, 8.079413], [-1.442344, 4.069734, 6.920738], [-0.6846, 1.711646, 6.920738], [1.423455, 7.027392, 5.76726], [0.729844, 4.669304, 5.76726]]}}, {"cell": "(11-22) twin boundary with one F", "site": "in place of one Co, 0.7 Å from site 1, with like sites only 2.31 Å apart, 4 neighbours at 2.03–2.21 Å and the next at 2.60", "energy_from_the_grain_eV": -0.756, "dft_version": "0.2.0", "k_mesh": [5, 5, 2], "energy_eV": -406195.4148585982, "stress_GPa": [[0.1404, -0.0271, -0.1564], [-0.0271, -0.0472, 0.0222], [-0.1564, 0.0222, -0.8374]], "total_site_moment_bohr_magnetons": 151.5, "start_made_by": "relaxation in the learned potential PET-MAD", "start_angstrom": {"symbols": ["Co", "Co", "Co", "Co", "Co", "Co", "Co", "Co", "Co", "Co", "Co", "Co", "Co", "Co", "Co", "Co", "Co", "Co", "Co", "Co", "Co", "Co", "Co", "Co", "Co", "Co", "Co", "Co", "Co", "Co", "Co", "Co", "Co", "Co", "Co", "Co", "Co", "Co", "Co", "Co", "Co", "Co", "Co", "Co", "Co", "Co", "Co", "Co", "Co", "Co", "Co", "Co", "Co", "Co", "Co", "Co", "Co", "Co", "Co", "Co", "Co", "Co", "Co", "Co", "Co", "Co", "Co", "Co", "Co", "Co", "Co", "Co", "Co", "Co", "Co", "F", "Co", "Co", "Co", "Co"], "cell": [[4.280244, 4.716176, 0.0], [-4.280244, 4.716176, 0.0], [0.0, 0.786029, 21.322806]], "positions": [[0.742505, 2.536469, 16.573964], [1.429835, 4.894736, 16.573906], [-1.417072, 6.605757, 17.668619], [-0.690943, 8.964899, 17.667761], [-3.550224, 5.967625, 18.699091], [1.443194, 3.610221, 18.698722], [2.871742, 5.319275, 19.766283], [-0.697504, 7.677854, 19.765981], [0.73551, 4.665296, 20.809088], [-2.840083, 7.024658, 20.805781], [2.875763, 3.226867, 0.547657], [-0.699123, 5.585953, 0.546728], [0.731877, 2.572346, 1.588105], [-2.836474, 4.933664, 1.585893], [-1.408203, 6.642829, 2.652336], [3.587294, 4.28361, 2.653293], [0.723381, 1.280482, 3.681829], [1.45099, 3.639614, 3.679518], [-1.398846, 5.35319, 4.768578], [-0.712854, 7.723185, 4.787831], [3.572109, 5.580308, 15.587306], [-1.401266, 7.936245, 15.587165], [0.707296, 3.82366, 14.43684], [-2.815154, 6.178001, 14.424316], [-1.402808, 7.960159, 13.277647], [-0.703905, 5.595781, 13.276054], [0.736766, 2.553066, 12.305932], [1.4272, 4.909921, 12.310744], [-1.424251, 6.614282, 11.200601], [-0.695378, 8.977978, 11.19312], [0.712927, 1.281542, 10.179177], [1.459413, 3.658268, 10.186587], [-1.405649, 5.344276, 9.069264], [-0.743196, 7.731438, 9.104857], [0.743405, 4.62626, 8.104657], [1.412381, 2.316189, 8.092982], [2.858331, 4.096497, 6.957706], [-0.805255, 6.438061, 6.891543], [1.441545, 2.313003, 5.765692], [-3.526676, 4.665623, 5.789825], [0.741829, 7.253393, 16.575299], [-2.850001, 4.896128, 16.573659], [2.863482, 6.60634, 17.66826], [-0.690505, 4.248902, 17.667733], [0.730029, 5.967961, 18.699434], [1.443476, 8.326603, 18.69847], [-1.407985, 5.318863, 19.767435], [-0.697755, 2.961937, 19.766285], [0.735193, 9.381397, 20.808833], [1.439704, 7.024454, 20.807591], [-1.405793, 3.226946, 0.548378], [-0.700135, 0.868831, 0.545274], [0.732911, 7.289614, 1.589332], [1.4429, 4.931556, 1.588781], [-1.406623, 1.920885, 2.651811], [-0.69261, 4.285954, 2.652371], [0.729335, 5.999222, 3.698282], [-2.834097, 3.630945, 3.700295], [2.883864, 5.353601, 4.796843], [-0.721282, 2.995196, 4.780072], [-0.707498, 5.580006, 15.585834], [-1.400864, 3.221346, 15.586675], [0.705109, 8.540693, 14.438143], [1.465353, 6.184555, 14.435366], [-1.405763, 3.246162, 13.275331], [3.570402, 5.605522, 13.277824], [0.742166, 7.27012, 12.298018], [-2.859185, 4.909418, 12.302829], [2.849726, 6.633684, 11.168813], [-0.687316, 4.258323, 11.18047], [0.716426, 5.998467, 10.212544], [-2.834756, 3.636721, 10.171892], [2.909618, 5.360514, 9.089903], [-0.737302, 3.006613, 9.052937], [-3.533821, 4.676721, 8.094851], [1.025662, 6.611807, 7.654089], [-1.409979, 4.066952, 6.929818], [-0.607941, 1.723529, 6.911174], [1.469002, 7.063525, 5.801716], [0.729443, 4.639805, 5.749374]]}, "relaxed_by_dft_angstrom": {"symbols": ["Co", "Co", "Co", "Co", "Co", "Co", "Co", "Co", "Co", "Co", "Co", "Co", "Co", "Co", "Co", "Co", "Co", "Co", "Co", "Co", "Co", "Co", "Co", "Co", "Co", "Co", "Co", "Co", "Co", "Co", "Co", "Co", "Co", "Co", "Co", "Co", "Co", "Co", "Co", "Co", "Co", "Co", "Co", "Co", "Co", "Co", "Co", "Co", "Co", "Co", "Co", "Co", "Co", "Co", "Co", "Co", "Co", "Co", "Co", "Co", "Co", "Co", "Co", "Co", "Co", "Co", "Co", "Co", "Co", "Co", "Co", "Co", "Co", "Co", "Co", "F", "Co", "Co", "Co", "Co"], "cell": [[4.280244, 4.716176, 0.0], [-4.280244, 4.716176, 0.0], [0.0, 0.786029, 21.322806]], "positions": [[0.750676, 2.463983, 16.573808], [1.445938, 4.816199, 16.579567], [-1.413465, 6.527722, 17.666121], [-0.679241, 8.878462, 17.667803], [-3.550576, 5.902103, 18.701648], [1.450509, 3.537916, 18.704059], [2.869218, 5.245943, 19.760948], [-0.694461, 7.602505, 19.767164], [0.730359, 4.602094, 20.806103], [-2.837909, 6.951068, 20.804437], [2.8658, 3.177737, 0.547248], [-0.705179, 5.523108, 0.540316], [0.724033, 2.520397, 1.579735], [-2.845384, 4.868244, 1.582724], [-1.415389, 6.58817, 2.649187], [3.578812, 4.219714, 2.649734], [0.719626, 1.231827, 3.666425], [1.438586, 3.586687, 3.664324], [-1.405355, 5.30091, 4.763715], [-0.729018, 7.678398, 4.783084], [3.578866, 5.46622, 15.596096], [-1.37698, 7.822361, 15.586699], [0.729829, 3.834586, 14.446164], [-2.809004, 6.180595, 14.45563], [-1.388853, 8.125322, 13.284737], [-0.701509, 5.763437, 13.292128], [0.766783, 2.657435, 12.31258], [1.430708, 5.043324, 12.283894], [-1.389813, 6.750937, 11.185176], [-0.685744, 9.104896, 11.175514], [0.741175, 1.410038, 10.187818], [1.457138, 3.740756, 10.210677], [-1.41612, 5.425223, 9.121361], [-0.656677, 7.83957, 9.057226], [0.730079, 4.792523, 8.169432], [1.416519, 2.523318, 8.086306], [2.82037, 4.182326, 6.909596], [-0.887195, 6.351404, 6.909209], [1.414138, 2.258821, 5.740436], [-3.561163, 4.62892, 5.734771], [0.750391, 7.178166, 16.574024], [-2.835259, 4.816994, 16.581824], [2.867458, 6.527192, 17.668587], [-0.679788, 4.162453, 17.669058], [0.729171, 5.902993, 18.701388], [1.451149, 8.253785, 18.704921], [-1.410673, 5.247694, 19.762228], [-0.693109, 2.884593, 19.765818], [0.729025, 9.317008, 20.803994], [1.441402, 6.949153, 20.804321], [-1.413862, 3.17411, 0.540806], [-0.701837, 0.801606, 0.537072], [0.723976, 7.234187, 1.580649], [1.429351, 4.874519, 1.586633], [-1.421709, 1.865074, 2.630888], [-0.711577, 4.224101, 2.643805], [0.712267, 5.962948, 3.706229], [-2.854642, 3.5609, 3.699665], [2.855318, 5.326946, 4.751875], [-0.733945, 2.926252, 4.733292], [-0.698721, 5.462108, 15.598092], [-1.379973, 3.10815, 15.592608], [0.732565, 8.550649, 14.449434], [1.478224, 6.179227, 14.449474], [-1.379273, 3.401851, 13.290687], [3.586601, 5.744938, 13.286151], [0.766028, 7.388352, 12.324257], [-2.837757, 5.040905, 12.285265], [2.884593, 6.745379, 11.193568], [-0.671698, 4.385794, 11.188681], [0.747574, 6.134322, 10.213974], [-2.822492, 3.764048, 10.2083], [2.919756, 5.431922, 9.073221], [-0.735292, 3.056515, 9.043699], [-3.496053, 4.864198, 8.065043], [0.860719, 6.962567, 7.747832], [-1.399697, 4.03279, 6.927273], [-0.625575, 1.755772, 6.895637], [1.447733, 6.949274, 5.803606], [0.702525, 4.557663, 5.777539]]}}, {"cell": "(11-22) twin boundary with one F", "site": "in place of one Co, 1.0 Å from site 3, with like sites only 2.48 Å apart, 4 neighbours at 2.04–2.12 Å and the next at 2.72", "energy_from_the_grain_eV": -0.463, "dft_version": "0.2.0", "k_mesh": [5, 5, 2], "energy_eV": -406195.10666094755, "stress_GPa": [[-0.4182, 0.0431, 0.0221], [0.0431, -0.5066, 0.0374], [0.0221, 0.0374, -1.4846]], "total_site_moment_bohr_magnetons": 151.19, "start_made_by": "relaxation in the learned potential PET-MAD", "start_angstrom": {"symbols": ["Co", "Co", "Co", "Co", "Co", "Co", "Co", "Co", "Co", "Co", "Co", "Co", "Co", "Co", "Co", "Co", "Co", "Co", "Co", "Co", "Co", "Co", "Co", "Co", "Co", "Co", "Co", "Co", "Co", "Co", "Co", "Co", "Co", "Co", "Co", "Co", "Co", "Co", "Co", "Co", "Co", "Co", "Co", "Co", "Co", "Co", "Co", "Co", "Co", "Co", "Co", "Co", "Co", "Co", "Co", "Co", "Co", "Co", "Co", "Co", "Co", "Co", "Co", "F", "Co", "Co", "Co", "Co", "Co", "Co", "Co", "Co", "Co", "Co", "Co", "Co", "Co", "Co", "Co", "Co"], "cell": [[4.280244, 4.716176, 0.0], [-4.280244, 4.716176, 0.0], [0.0, 0.786029, 21.322806]], "positions": [[0.730761, 2.534336, 16.575601], [1.400511, 4.86966, 16.606763], [-1.433128, 6.598383, 17.680731], [-0.708976, 8.952985, 17.687184], [-3.5686, 5.960882, 18.714912], [1.427088, 3.599258, 18.71803], [2.850486, 5.313906, 19.778763], [-0.713796, 7.670813, 19.778641], [0.714475, 4.660544, 20.821519], [-2.857689, 7.023031, 20.811172], [2.856672, 3.222938, 0.554626], [-0.719099, 5.580002, 0.555928], [0.713658, 2.568304, 1.594309], [-2.855672, 4.927391, 1.593828], [-1.428264, 6.637237, 2.660492], [3.566333, 4.279922, 2.65953], [0.705185, 1.283781, 3.689143], [1.432616, 3.641944, 3.688441], [-1.415634, 5.353206, 4.782356], [-0.727644, 7.711933, 4.782383], [3.610792, 5.50864, 15.641138], [-1.415962, 7.91926, 15.580264], [0.67755, 3.833213, 14.426732], [-2.822923, 6.180603, 14.425421], [-1.415525, 7.93452, 13.267584], [-0.705616, 5.60148, 13.274059], [0.732228, 2.542283, 12.282699], [1.400831, 4.878036, 12.250658], [-1.434388, 6.610572, 11.165139], [-0.704663, 8.965255, 11.155475], [0.703409, 1.272184, 10.151052], [1.436629, 3.625402, 10.14612], [-1.413509, 5.344558, 9.052618], [-0.725831, 7.702818, 9.045463], [0.719402, 4.654148, 8.069853], [1.41701, 2.299836, 8.078007], [2.831504, 4.069019, 6.91829], [-0.692401, 6.424749, 6.914611], [1.415913, 2.310335, 5.766996], [-3.558438, 4.667764, 5.767369], [0.708256, 7.241136, 16.603055], [-2.878024, 4.884551, 16.578429], [2.83566, 6.598888, 17.664592], [-0.701391, 4.242964, 17.671793], [0.708986, 5.961109, 18.714392], [1.434286, 8.31857, 18.721307], [-1.425678, 5.311911, 19.774809], [-0.715568, 2.95457, 19.777327], [0.715709, 9.378393, 20.816468], [1.421802, 7.019197, 20.817701], [-1.424769, 3.223035, 0.554494], [-0.718124, 0.86576, 0.552465], [0.712787, 7.285549, 1.594189], [1.424745, 4.927528, 1.594282], [-1.428169, 1.920863, 2.660634], [-0.714381, 4.279441, 2.659752], [0.704905, 5.999881, 3.688837], [-2.848106, 3.64222, 3.688571], [2.86545, 5.353451, 4.782098], [-0.727315, 2.995246, 4.781793], [-0.707648, 5.586233, 15.571061], [-1.420408, 3.293486, 15.623522], [0.663941, 8.533511, 14.425685], [2.293824, 6.342605, 14.421643], [-1.41882, 3.30958, 13.224258], [3.6121, 5.523608, 13.204152], [0.71092, 7.253191, 12.25391], [-2.875892, 4.892978, 12.2769], [2.834408, 6.610461, 11.18106], [-0.697349, 4.254224, 11.17175], [0.700881, 5.987908, 10.150573], [-2.83578, 3.62894, 10.142535], [2.861842, 5.346405, 9.048111], [-0.727741, 2.986721, 9.047124], [-3.559748, 4.657126, 8.075055], [1.415736, 7.012615, 8.07043], [-1.450156, 4.068986, 6.918188], [-0.691232, 1.710889, 6.918385], [1.415979, 7.025983, 5.764647], [0.721816, 4.667403, 5.765151]]}, "relaxed_by_dft_angstrom": {"symbols": ["Co", "Co", "Co", "Co", "Co", "Co", "Co", "Co", "Co", "Co", "Co", "Co", "Co", "Co", "Co", "Co", "Co", "Co", "Co", "Co", "Co", "Co", "Co", "Co", "Co", "Co", "Co", "Co", "Co", "Co", "Co", "Co", "Co", "Co", "Co", "Co", "Co", "Co", "Co", "Co", "Co", "Co", "Co", "Co", "Co", "Co", "Co", "Co", "Co", "Co", "Co", "Co", "Co", "Co", "Co", "Co", "Co", "Co", "Co", "Co", "Co", "Co", "Co", "F", "Co", "Co", "Co", "Co", "Co", "Co", "Co", "Co", "Co", "Co", "Co", "Co", "Co", "Co", "Co", "Co"], "cell": [[4.280244, 4.716176, 0.0], [-4.280244, 4.716176, 0.0], [0.0, 0.786029, 21.322806]], "positions": [[0.712116, 2.533889, 16.575092], [1.396198, 4.873088, 16.639055], [-1.442605, 6.605384, 17.704495], [-0.713172, 8.944035, 17.712922], [-3.578808, 5.966435, 18.720508], [1.423203, 3.57412, 18.729664], [2.846451, 5.309792, 19.779431], [-0.715933, 7.656298, 19.793723], [0.705029, 4.661459, 20.825313], [-2.863739, 7.009266, 20.826164], [2.842523, 3.230106, 0.562501], [-0.723192, 5.580854, 0.563677], [0.700011, 2.575242, 1.597068], [-2.862104, 4.928995, 1.596885], [-1.443309, 6.641545, 2.661389], [3.562359, 4.279733, 2.658466], [0.69019, 1.299086, 3.69089], [1.428539, 3.653864, 3.689415], [-1.428586, 5.369651, 4.780207], [-0.733782, 7.725992, 4.780802], [3.672851, 5.406571, 15.684205], [-1.450929, 7.886283, 15.596695], [0.737637, 3.821439, 14.429119], [-2.781046, 6.120665, 14.426572], [-1.453454, 7.918317, 13.249239], [-0.638969, 5.604424, 13.263765], [0.716388, 2.551563, 12.284627], [1.395515, 4.895865, 12.222572], [-1.441241, 6.620659, 11.140425], [-0.708248, 8.958585, 11.132947], [0.69372, 1.277904, 10.151076], [1.434161, 3.606951, 10.135482], [-1.416194, 5.34653, 9.03531], [-0.73304, 7.69495, 9.02647], [0.715462, 4.641024, 8.064809], [1.40784, 2.27331, 8.06497], [2.814615, 4.08384, 6.909025], [-0.694955, 6.440034, 6.90602], [1.408929, 2.329658, 5.757559], [-3.569818, 4.684975, 5.762462], [0.692707, 7.26757, 16.654717], [-2.822848, 4.907571, 16.61289], [2.843504, 6.609694, 17.66108], [-0.70014, 4.239965, 17.709799], [0.716594, 5.958572, 18.733367], [1.428718, 8.307221, 18.720007], [-1.434745, 5.315095, 19.790493], [-0.72353, 2.942624, 19.787511], [0.704737, 9.378703, 20.827054], [1.419223, 7.013957, 20.831296], [-1.435201, 3.232082, 0.563114], [-0.723804, 0.861307, 0.557995], [0.699889, 7.293591, 1.597856], [1.417751, 4.926665, 1.595643], [-1.443428, 1.925219, 2.659342], [-0.717733, 4.27902, 2.660843], [0.690859, 6.015079, 3.688798], [-2.851955, 3.655671, 3.689236], [2.854135, 5.367481, 4.78129], [-0.734815, 3.009714, 4.782669], [-0.64223, 5.570427, 15.584137], [-1.437667, 3.331836, 15.62558], [0.641705, 8.451947, 14.426372], [2.400333, 6.381019, 14.426139], [-1.430594, 3.352113, 13.232094], [3.680128, 5.437113, 13.152023], [0.696774, 7.291552, 12.203637], [-2.814284, 4.922487, 12.241863], [2.840375, 6.626974, 11.185865], [-0.694935, 4.253842, 11.137885], [0.709741, 5.987149, 10.133921], [-2.839622, 3.625058, 10.140097], [2.860661, 5.345668, 9.047494], [-0.733558, 2.981338, 9.031975], [-3.570741, 4.64455, 8.070022], [1.410616, 7.003015, 8.06029], [-1.46327, 4.086445, 6.909343], [-0.699665, 1.720435, 6.909284], [1.410726, 7.042627, 5.754324], [0.707999, 4.687472, 5.756665]]}}, {"cell": "(11-22) twin boundary with one F", "site": "in place of one Co, 0.8 Å from site 2, with like sites only 2.46 Å apart, 4 neighbours at 2.08–2.17 Å and the next at 2.46", "energy_from_the_grain_eV": -0.259, "dft_version": "0.2.0", "k_mesh": [5, 5, 2], "energy_eV": -406194.9144621743, "stress_GPa": [[0.123, 0.0025, -0.0394], [0.0025, -0.5403, 0.2318], [-0.0394, 0.2318, -1.0126]], "total_site_moment_bohr_magnetons": 151.24, "start_made_by": "relaxation in the learned potential PET-MAD", "start_angstrom": {"symbols": ["Co", "Co", "Co", "Co", "Co", "Co", "Co", "Co", "Co", "Co", "Co", "Co", "Co", "Co", "Co", "Co", "Co", "Co", "Co", "Co", "Co", "Co", "Co", "Co", "Co", "Co", "Co", "Co", "Co", "Co", "Co", "Co", "Co", "Co", "Co", "Co", "Co", "Co", "Co", "Co", "Co", "Co", "Co", "Co", "Co", "Co", "Co", "Co", "Co", "Co", "Co", "Co", "Co", "Co", "Co", "Co", "Co", "Co", "Co", "Co", "Co", "Co", "Co", "Co", "Co", "Co", "Co", "Co", "Co", "Co", "Co", "Co", "F", "Co", "Co", "Co", "Co", "Co", "Co", "Co"], "cell": [[4.280244, 4.716176, 0.0], [-4.280244, 4.716176, 0.0], [0.0, 0.786029, 21.322806]], "positions": [[0.736066, 2.534484, 16.581282], [1.423958, 4.893494, 16.57855], [-1.419489, 6.602791, 17.675132], [-0.693315, 8.962145, 17.673139], [-3.550242, 5.964185, 18.704576], [1.443051, 3.607082, 18.703107], [2.874299, 5.314158, 19.77194], [-0.695728, 7.673497, 19.770544], [0.740311, 4.659071, 20.813711], [-2.835666, 7.018156, 20.812176], [2.882516, 3.219519, 0.5526], [-0.692001, 5.579823, 0.548004], [0.742919, 2.56543, 1.594202], [-2.827231, 4.923185, 1.590663], [-1.394872, 6.632727, 2.661021], [3.598876, 4.272448, 2.658596], [0.739355, 1.276711, 3.685395], [1.469931, 3.637166, 3.691876], [-1.378974, 5.349053, 4.775756], [-0.683959, 7.704132, 4.788266], [3.564406, 5.578999, 15.592068], [-1.408283, 7.935469, 15.594742], [0.696584, 3.825421, 14.443469], [-2.828524, 6.183837, 14.43961], [-1.418995, 7.962758, 13.28648], [-0.725536, 5.597873, 13.286717], [0.729139, 2.540669, 12.311773], [1.417867, 4.911185, 12.290646], [-1.446172, 6.638476, 11.200867], [-0.722717, 8.994289, 11.176463], [0.685229, 1.26636, 10.181738], [1.423512, 3.626953, 10.20359], [-1.424468, 5.352365, 9.097142], [-0.714556, 7.696739, 9.096011], [0.651216, 4.604427, 8.13317], [1.42331, 2.294828, 8.125366], [2.922556, 3.976133, 6.867986], [-0.667374, 6.39777, 6.930893], [1.44161, 2.295011, 5.775842], [-3.515435, 4.660009, 5.775145], [0.737794, 7.252052, 16.581303], [-2.855637, 4.894169, 16.579814], [2.860447, 6.603267, 17.673879], [-0.693577, 4.245659, 17.673511], [0.729918, 5.963762, 18.705119], [1.4431, 8.322725, 18.703409], [-1.405811, 5.313884, 19.77249], [-0.695197, 2.956856, 19.770378], [0.739918, 9.374777, 20.812877], [1.444906, 7.017841, 20.812004], [-1.396683, 3.219739, 0.551284], [-0.692274, 0.862267, 0.54984], [0.741763, 7.279628, 1.591946], [1.452454, 4.923131, 1.594503], [-1.397499, 1.915355, 2.653475], [-0.682172, 4.276066, 2.659262], [0.741992, 5.993024, 3.696509], [-2.80911, 3.63855, 3.680167], [2.895176, 5.347437, 4.786464], [-0.700193, 2.99507, 4.774324], [-0.713765, 5.579543, 15.593903], [-1.407814, 3.22265, 15.589859], [0.692391, 8.539107, 14.443729], [1.452902, 6.182314, 14.44184], [-1.421875, 3.229968, 13.284935], [3.558834, 5.599764, 13.278066], [0.717666, 7.265624, 12.311105], [-2.87486, 4.9069, 12.316343], [2.834938, 6.611848, 11.186328], [-0.711559, 4.255911, 11.211068], [0.684534, 6.002331, 10.220595], [-2.85734, 3.639976, 10.205673], [2.505747, 5.419061, 8.219258], [-0.725723, 2.998552, 9.106603], [-3.527516, 4.638428, 8.105255], [1.380157, 7.11088, 8.110557], [-1.431957, 4.065703, 6.946347], [-0.55682, 1.761886, 6.864615], [1.45379, 7.021298, 5.780956], [0.748737, 4.656486, 5.785264]]}, "relaxed_by_dft_angstrom": {"symbols": ["Co", "Co", "Co", "Co", "Co", "Co", "Co", "Co", "Co", "Co", "Co", "Co", "Co", "Co", "Co", "Co", "Co", "Co", "Co", "Co", "Co", "Co", "Co", "Co", "Co", "Co", "Co", "Co", "Co", "Co", "Co", "Co", "Co", "Co", "Co", "Co", "Co", "Co", "Co", "Co", "Co", "Co", "Co", "Co", "Co", "Co", "Co", "Co", "Co", "Co", "Co", "Co", "Co", "Co", "Co", "Co", "Co", "Co", "Co", "Co", "Co", "Co", "Co", "Co", "Co", "Co", "Co", "Co", "Co", "Co", "Co", "Co", "F", "Co", "Co", "Co", "Co", "Co", "Co", "Co"], "cell": [[4.280244, 4.716176, 0.0], [-4.280244, 4.716176, 0.0], [0.0, 0.786029, 21.322806]], "positions": [[0.734682, 2.509325, 16.586036], [1.425114, 4.864978, 16.58348], [-1.429214, 6.585198, 17.675354], [-0.694379, 8.940521, 17.672687], [-3.563336, 5.956638, 18.708248], [1.439509, 3.600912, 18.708491], [2.860339, 5.307572, 19.771068], [-0.702855, 7.668982, 19.770201], [0.721994, 4.656035, 20.808989], [-2.845288, 7.019306, 20.809952], [2.864148, 3.228118, 0.543765], [-0.704118, 5.59117, 0.543116], [0.722545, 2.581696, 1.587756], [-2.84351, 4.944822, 1.585443], [-1.419513, 6.641661, 2.642345], [3.578071, 4.299742, 2.64256], [0.718103, 1.294392, 3.685444], [1.44911, 3.671971, 3.685787], [-1.398185, 5.367151, 4.765015], [-0.691924, 7.731686, 4.741215], [3.567074, 5.549671, 15.60357], [-1.406697, 7.905633, 15.594881], [0.692887, 3.793687, 14.45741], [-2.821878, 6.164044, 14.448442], [-1.406906, 7.972232, 13.277755], [-0.717764, 5.583335, 13.305338], [0.733861, 2.546241, 12.323938], [1.411633, 4.898303, 12.324623], [-1.422784, 6.571852, 11.244595], [-0.691785, 8.99301, 11.160219], [0.735053, 1.285054, 10.212158], [1.459027, 3.634003, 10.234848], [-1.383878, 5.333734, 9.080737], [-0.719664, 7.676865, 9.110301], [0.716228, 4.642734, 8.142461], [1.442456, 2.294692, 8.105523], [2.893848, 3.923605, 6.857274], [-0.670767, 6.393416, 6.914584], [1.471936, 2.347162, 5.743057], [-3.548774, 4.704551, 5.766366], [0.735411, 7.2249, 16.583155], [-2.855953, 4.870502, 16.582755], [2.851393, 6.582587, 17.676152], [-0.695235, 4.223697, 17.675827], [0.71717, 5.956042, 18.706147], [1.439219, 8.317013, 18.706696], [-1.42019, 5.307795, 19.770052], [-0.703079, 2.952807, 19.771181], [0.722907, 9.371953, 20.809883], [1.434351, 7.019389, 20.808062], [-1.418403, 3.228332, 0.544369], [-0.704612, 0.877449, 0.544895], [0.722719, 7.294826, 1.589557], [1.438772, 4.943373, 1.580291], [-1.416582, 1.928701, 2.652101], [-0.697437, 4.298807, 2.641741], [0.722706, 6.009028, 3.684152], [-2.83763, 3.669551, 3.677506], [2.862832, 5.375246, 4.775352], [-0.722032, 3.023306, 4.748495], [-0.714577, 5.552275, 15.61267], [-1.405626, 3.192265, 15.599962], [0.704607, 8.515141, 14.46202], [1.455692, 6.151867, 14.453723], [-1.4139, 3.229635, 13.284773], [3.562581, 5.592268, 13.292901], [0.727157, 7.272206, 12.328739], [-2.863497, 4.892928, 12.322298], [2.869107, 6.565687, 11.19835], [-0.706672, 4.238757, 11.220348], [0.680487, 6.000843, 10.23897], [-2.824703, 3.618974, 10.208397], [2.730873, 5.452595, 8.262925], [-0.686072, 3.002307, 9.124989], [-3.513806, 4.628341, 8.137091], [1.373108, 7.03205, 8.094057], [-1.457518, 4.10864, 6.918029], [-0.563464, 1.888592, 6.82344], [1.411252, 7.066395, 5.755908], [0.727202, 4.679545, 5.772123]]}}, {"cell": "clean (10-13) twin boundary", "dft_version": "0.2.0", "k_mesh": [5, 4, 2], "energy_eV": -492624.10364061885, "stress_GPa": [[1.2645, -0.041, 0.0491], [-0.041, -0.2056, 0.6245], [0.0491, 0.6245, -1.3736]], "total_site_moment_bohr_magnetons": 182.85, "start_made_by": "relaxation in the learned potential PET-OMat", "start_angstrom": {"symbols": ["Co", "Co", "Co", "Co", "Co", "Co", "Co", "Co", "Co", "Co", "Co", "Co", "Co", "Co", "Co", "Co", "Co", "Co", "Co", "Co", "Co", "Co", "Co", "Co", "Co", "Co", "Co", "Co", "Co", "Co", "Co", "Co", "Co", "Co", "Co", "Co", "Co", "Co", "Co", "Co", "Co", "Co", "Co", "Co", "Co", "Co", "Co", "Co", "Co", "Co", "Co", "Co", "Co", "Co", "Co", "Co", "Co", "Co", "Co", "Co", "Co", "Co", "Co", "Co", "Co", "Co", "Co", "Co", "Co", "Co", "Co", "Co", "Co", "Co", "Co", "Co", "Co", "Co", "Co", "Co", "Co", "Co", "Co", "Co", "Co", "Co", "Co", "Co", "Co", "Co", "Co", "Co", "Co", "Co", "Co", "Co"], "cell": [[7.4136, -0.0, -0.0], [-1.2356, 7.573413, -0.0], [-1.215007, 3.408036, 18.323157]], "positions": [[-0.071308, 6.622977, 14.481164], [2.400143, 10.134631, 14.23582], [1.165683, 8.470798, 15.61734], [-0.070311, 4.372035, 15.399248], [2.402095, 10.296046, 16.721732], [1.16606, 6.199172, 16.549107], [-0.068477, 4.54036, 17.865821], [-0.068237, 8.03134, 17.679883], [2.383431, 2.960263, 0.669732], [2.383671, 6.451243, 0.483794], [1.149134, 4.792431, 1.800508], [-0.086902, 0.695556, 1.627882], [2.385504, 6.619567, 2.950367], [1.149511, 2.520805, 2.732275], [-0.084949, 0.856972, 4.113794], [2.386501, 4.368625, 3.86845], [3.635179, 8.303129, 13.210129], [1.162331, 4.779273, 13.293184], [-0.075213, 2.949952, 12.064503], [-0.074289, 6.498415, 12.054003], [1.15883, 4.775444, 10.830948], [1.159183, 8.288173, 10.879035], [2.392717, 6.615387, 9.615849], [1.15929, 2.550564, 9.904503], [1.155904, 8.441039, 8.445111], [-0.077523, 4.376215, 8.733765], [1.156011, 2.70343, 7.470579], [1.156364, 6.216159, 7.518666], [2.389483, 4.493188, 6.295611], [2.390407, 8.041651, 6.285111], [1.152863, 6.21233, 5.05643], [1.151215, 2.688474, 5.139485], [2.399892, 6.622977, 14.481164], [4.871343, 10.134631, 14.23582], [3.636883, 8.470798, 15.61734], [2.400889, 4.372035, 15.399248], [4.873295, 10.296046, 16.721732], [3.63726, 6.199172, 16.549107], [2.402723, 4.54036, 17.865821], [2.402963, 8.03134, 17.679883], [4.854631, 2.960263, 0.669732], [4.854871, 6.451243, 0.483794], [3.620334, 4.792431, 1.800508], [2.384298, 0.695556, 1.627882], [4.856704, 6.619567, 2.950367], [3.620711, 2.520805, 2.732275], [2.386251, 0.856972, 4.113794], [4.857701, 4.368625, 3.86845], [-1.307221, 8.303129, 13.210129], [3.633531, 4.779273, 13.293184], [2.395987, 2.949952, 12.064503], [2.396911, 6.498415, 12.054003], [3.63003, 4.775444, 10.830948], [3.630383, 8.288173, 10.879035], [4.863917, 6.615387, 9.615849], [3.63049, 2.550564, 9.904503], [3.627104, 8.441039, 8.445111], [2.393677, 4.376215, 8.733765], [3.627211, 2.70343, 7.470579], [3.627564, 6.216159, 7.518666], [4.860683, 4.493188, 6.295611], [4.861607, 8.041651, 6.285111], [3.624063, 6.21233, 5.05643], [3.622415, 2.688474, 5.139485], [4.871092, 6.622977, 14.481164], [-0.071057, 10.134631, 14.23582], [-1.305517, 8.470798, 15.61734], [4.872089, 4.372035, 15.399248], [-0.069105, 10.296046, 16.721732], [-1.30514, 6.199172, 16.549107], [4.873923, 4.54036, 17.865821], [4.874163, 8.03134, 17.679883], [-0.087769, 2.960263, 0.669732], [-0.087529, 6.451243, 0.483794], [6.091534, 4.792431, 1.800508], [4.855498, 0.695556, 1.627882], [-0.085696, 6.619567, 2.950367], [6.091911, 2.520805, 2.732275], [4.857451, 0.856972, 4.113794], [-0.084699, 4.368625, 3.86845], [1.163979, 8.303129, 13.210129], [6.104731, 4.779273, 13.293184], [4.867187, 2.949952, 12.064503], [4.868111, 6.498415, 12.054003], [6.10123, 4.775444, 10.830948], [-1.312017, 8.288173, 10.879035], [-0.078483, 6.615387, 9.615849], [6.10169, 2.550564, 9.904503], [-1.315296, 8.441039, 8.445111], [4.864877, 4.376215, 8.733765], [6.098411, 2.70343, 7.470579], [6.098764, 6.216159, 7.518666], [-0.081717, 4.493188, 6.295611], [-0.080793, 8.041651, 6.285111], [6.095263, 6.21233, 5.05643], [6.093615, 2.688474, 5.139485]]}, "relaxed_by_dft_angstrom": {"symbols": ["Co", "Co", "Co", "Co", "Co", "Co", "Co", "Co", "Co", "Co", "Co", "Co", "Co", "Co", "Co", "Co", "Co", "Co", "Co", "Co", "Co", "Co", "Co", "Co", "Co", "Co", "Co", "Co", "Co", "Co", "Co", "Co", "Co", "Co", "Co", "Co", "Co", "Co", "Co", "Co", "Co", "Co", "Co", "Co", "Co", "Co", "Co", "Co", "Co", "Co", "Co", "Co", "Co", "Co", "Co", "Co", "Co", "Co", "Co", "Co", "Co", "Co", "Co", "Co", "Co", "Co", "Co", "Co", "Co", "Co", "Co", "Co", "Co", "Co", "Co", "Co", "Co", "Co", "Co", "Co", "Co", "Co", "Co", "Co", "Co", "Co", "Co", "Co", "Co", "Co", "Co", "Co", "Co", "Co", "Co", "Co"], "cell": [[7.4136, 0.0, 0.0], [-1.2356, 7.573413, 0.0], [-1.215007, 3.408036, 18.323157]], "positions": [[-0.06932, 6.64885, 14.47396], [2.400984, 10.188951, 14.239893], [1.166637, 8.493924, 15.610114], [-0.069882, 4.396785, 15.414468], [2.402877, 10.306472, 16.720107], [1.166482, 6.215333, 16.553379], [-0.067511, 4.54457, 17.866509], [-0.068581, 8.035026, 17.674411], [2.383775, 2.956576, 0.675203], [2.382705, 6.447033, 0.483105], [1.148712, 4.776269, 1.796236], [-0.087683, 0.68513, 1.629508], [2.385076, 6.594818, 2.935146], [1.148557, 2.497679, 2.739501], [-0.08579, 0.802652, 4.109722], [2.384514, 4.342753, 3.875654], [3.637808, 8.35349, 13.205769], [1.164238, 4.825351, 13.292336], [-0.073833, 2.960245, 12.063854], [-0.073758, 6.544958, 12.053278], [1.159217, 4.806254, 10.841246], [1.15712, 8.32475, 10.874947], [2.392562, 6.612077, 9.636264], [1.158405, 2.586865, 9.895426], [1.156789, 8.404738, 8.454189], [-0.077368, 4.379525, 8.713351], [1.158074, 2.666853, 7.474667], [1.155977, 6.185349, 7.508368], [2.388952, 4.446644, 6.296336], [2.389027, 8.031358, 6.285761], [1.150956, 6.166251, 5.057279], [1.148586, 2.638112, 5.143846], [2.40188, 6.64885, 14.47396], [4.872184, 10.188951, 14.239893], [3.637837, 8.493924, 15.610114], [2.401318, 4.396785, 15.414468], [4.874077, 10.306472, 16.720107], [3.637682, 6.215333, 16.553379], [2.403689, 4.54457, 17.866509], [2.402619, 8.035026, 17.674411], [4.854975, 2.956576, 0.675203], [4.853905, 6.447033, 0.483105], [3.619912, 4.776269, 1.796236], [2.383517, 0.68513, 1.629508], [4.856276, 6.594818, 2.935146], [3.619757, 2.497679, 2.739501], [2.38541, 0.802652, 4.109722], [4.855714, 4.342753, 3.875654], [-1.304592, 8.35349, 13.205769], [3.635438, 4.825351, 13.292336], [2.397367, 2.960245, 12.063854], [2.397442, 6.544958, 12.053278], [3.630417, 4.806254, 10.841246], [3.62832, 8.32475, 10.874947], [4.863762, 6.612077, 9.636264], [3.629605, 2.586865, 9.895426], [3.627989, 8.404738, 8.454189], [2.393832, 4.379525, 8.713351], [3.629274, 2.666853, 7.474667], [3.627177, 6.185349, 7.508368], [4.860152, 4.446644, 6.296336], [4.860227, 8.031358, 6.285761], [3.622156, 6.166251, 5.057279], [3.619786, 2.638112, 5.143846], [4.87308, 6.64885, 14.47396], [-0.070216, 10.188951, 14.239893], [-1.304563, 8.493924, 15.610114], [4.872518, 4.396785, 15.414468], [-0.068323, 10.306472, 16.720107], [-1.304718, 6.215333, 16.553379], [4.874889, 4.54457, 17.866509], [4.873819, 8.035026, 17.674411], [-0.087425, 2.956576, 0.675203], [-0.088495, 6.447033, 0.483105], [6.091112, 4.776269, 1.796236], [4.854717, 0.68513, 1.629508], [-0.086124, 6.594818, 2.935146], [6.090957, 2.497679, 2.739501], [4.85661, 0.802652, 4.109722], [-0.086686, 4.342753, 3.875654], [1.166608, 8.35349, 13.205769], [6.106638, 4.825351, 13.292336], [4.868567, 2.960245, 12.063854], [4.868642, 6.544958, 12.053278], [6.101617, 4.806254, 10.841246], [-1.31408, 8.32475, 10.874947], [-0.078638, 6.612077, 9.636264], [6.100805, 2.586865, 9.895426], [-1.314411, 8.404738, 8.454189], [4.865032, 4.379525, 8.713351], [6.100474, 2.666853, 7.474667], [6.098377, 6.185349, 7.508368], [-0.082248, 4.446644, 6.296336], [-0.082173, 8.031358, 6.285761], [6.093356, 6.166251, 5.057279], [6.090986, 2.638112, 5.143846]]}}, {"cell": "(10-13) twin boundary with one F", "site": "in place of one Co, 0.7 Å from site 1, with like sites only 2.33 Å apart, 4 neighbours at 2.03–2.14 Å and the next at 2.62", "energy_from_the_grain_eV": -0.678, "dft_version": "0.2.0", "k_mesh": [5, 4, 2], "energy_eV": -488299.9062030971, "stress_GPa": [[0.5598, -0.033, 0.0364], [-0.033, -0.7879, 0.4527], [0.0364, 0.4527, -1.3684]], "total_site_moment_bohr_magnetons": 181.31, "start_made_by": "relaxation in the learned potential PET-MAD", "start_angstrom": {"symbols": ["Co", "Co", "Co", "Co", "Co", "Co", "Co", "Co", "Co", "Co", "Co", "Co", "Co", "Co", "Co", "Co", "Co", "Co", "Co", "Co", "Co", "Co", "Co", "Co", "Co", "Co", "Co", "Co", "Co", "Co", "Co", "Co", "Co", "Co", "Co", "Co", "Co", "Co", "Co", "Co", "Co", "Co", "Co", "Co", "Co", "Co", "Co", "Co", "Co", "Co", "Co", "Co", "Co", "Co", "Co", "Co", "Co", "Co", "Co", "Co", "Co", "Co", "Co", "Co", "Co", "Co", "Co", "Co", "Co", "Co", "Co", "Co", "Co", "Co", "Co", "Co", "Co", "Co", "Co", "Co", "Co", "Co", "Co", "Co", "Co", "Co", "Co", "Co", "Co", "Co", "F", "Co", "Co", "Co", "Co", "Co"], "cell": [[7.4136, 0.0, 0.0], [-1.2356, 7.573413, 0.0], [-1.215007, 3.408036, 18.323157]], "positions": [[-0.068735, 6.663316, 14.481399], [2.402626, 10.203858, 14.248168], [1.167411, 8.506741, 15.619329], [-0.068923, 4.410789, 15.422369], [2.403764, 10.317844, 16.727585], [1.167151, 6.226549, 16.56126], [-0.067107, 4.555082, 17.875243], [-0.067904, 8.044437, 17.683518], [2.385272, 2.964074, 0.681233], [2.384162, 6.454998, 0.488379], [1.150638, 4.782276, 1.802257], [-0.090901, 0.693383, 1.636944], [2.383701, 6.594811, 2.936601], [1.153196, 2.492993, 2.741225], [-0.072447, 0.809598, 4.114093], [2.380284, 4.339875, 3.87469], [3.639817, 8.369869, 13.218731], [1.164525, 4.841963, 13.295514], [-0.071406, 2.976771, 12.077226], [-0.07289, 6.562589, 12.062213], [1.158105, 4.836903, 10.845976], [1.156315, 8.34897, 10.887706], [2.407607, 6.652529, 9.642825], [1.143212, 2.617742, 9.896346], [1.158308, 8.418995, 8.457563], [-0.081398, 4.389774, 8.713505], [1.214342, 2.702374, 7.486049], [1.15861, 6.199026, 7.514632], [2.383041, 4.465022, 6.299028], [2.382032, 8.041954, 6.283414], [1.144678, 6.164416, 5.049764], [1.148311, 2.646234, 5.160086], [2.402875, 6.663434, 14.482677], [4.873283, 10.204803, 14.250983], [3.638807, 8.505806, 15.621473], [2.40184, 4.410351, 15.421784], [4.875062, 10.317659, 16.727787], [3.63845, 6.226602, 16.563801], [2.405515, 4.554467, 17.875275], [2.404124, 8.042816, 17.68308], [4.860396, 2.961813, 0.692317], [4.854849, 6.454947, 0.488702], [3.619791, 4.782037, 1.803001], [2.38547, 0.691298, 1.635435], [4.858036, 6.598224, 2.928807], [3.616625, 2.501895, 2.745876], [2.387893, 0.804861, 4.114062], [4.857242, 4.332451, 3.882794], [-1.305184, 8.369284, 13.217325], [3.636223, 4.841662, 13.299773], [2.400318, 2.975628, 12.072294], [2.396539, 6.56302, 12.063878], [3.631068, 4.823042, 10.855166], [3.630178, 8.352727, 10.890098], [4.865688, 6.630445, 9.648425], [3.645538, 2.616302, 9.894419], [3.58827, 8.415737, 8.487081], [2.391329, 4.416189, 8.731142], [3.572526, 2.706763, 7.485266], [3.618525, 6.192457, 7.521181], [4.852559, 4.475993, 6.311661], [4.863127, 7.858027, 6.194353], [3.618903, 6.157747, 5.046809], [3.621239, 2.649735, 5.160194], [4.874265, 6.663046, 14.483444], [-0.070121, 10.205361, 14.246972], [-1.303449, 8.505895, 15.620681], [4.873091, 4.410309, 15.423037], [-0.067369, 10.318571, 16.726939], [-1.303679, 6.226678, 16.563624], [4.875627, 4.553906, 17.873745], [4.87453, 8.04168, 17.685121], [-0.091401, 2.961821, 0.691658], [-0.087657, 6.454265, 0.487414], [6.092463, 4.782083, 1.802259], [4.858841, 0.693422, 1.637742], [-0.083432, 6.594272, 2.929693], [6.092091, 2.509738, 2.793665], [4.844765, 0.807462, 4.116766], [-0.081058, 4.330656, 3.882417], [1.167138, 8.370833, 13.214221], [6.107806, 4.843269, 13.300609], [4.869598, 2.980576, 12.077321], [4.867599, 6.563155, 12.064192], [6.104231, 4.82116, 10.832222], [-1.314163, 8.348833, 10.886022], [-0.093115, 6.648649, 9.639076], [6.103261, 2.628473, 9.925319], [-1.266501, 8.404668, 8.482606], [4.874285, 4.384079, 8.712173], [6.104436, 2.025815, 7.194139], [6.102855, 6.166424, 7.522401], [-0.070565, 4.476215, 6.309619], [-0.070629, 8.031028, 6.283493], [6.106751, 6.15754, 5.049507], [6.091736, 2.667112, 5.21039]]}, "relaxed_by_dft_angstrom": {"symbols": ["Co", "Co", "Co", "Co", "Co", "Co", "Co", "Co", "Co", "Co", "Co", "Co", "Co", "Co", "Co", "Co", "Co", "Co", "Co", "Co", "Co", "Co", "Co", "Co", "Co", "Co", "Co", "Co", "Co", "Co", "Co", "Co", "Co", "Co", "Co", "Co", "Co", "Co", "Co", "Co", "Co", "Co", "Co", "Co", "Co", "Co", "Co", "Co", "Co", "Co", "Co", "Co", "Co", "Co", "Co", "Co", "Co", "Co", "Co", "Co", "Co", "Co", "Co", "Co", "Co", "Co", "Co", "Co", "Co", "Co", "Co", "Co", "Co", "Co", "Co", "Co", "Co", "Co", "Co", "Co", "Co", "Co", "Co", "Co", "Co", "Co", "Co", "Co", "Co", "Co", "F", "Co", "Co", "Co", "Co", "Co"], "cell": [[7.4136, 0.0, 0.0], [-1.2356, 7.573413, 0.0], [-1.215007, 3.408036, 18.323157]], "positions": [[-0.066827, 6.663483, 14.48279], [2.404424, 10.200672, 14.255066], [1.168838, 8.510006, 15.615429], [-0.067975, 4.406711, 15.433762], [2.406075, 10.321848, 16.721553], [1.168713, 6.224745, 16.567571], [-0.06704, 4.561289, 17.869359], [-0.067732, 8.041076, 17.687737], [2.385471, 2.973587, 0.678944], [2.384557, 6.456419, 0.491225], [1.148789, 4.79468, 1.795871], [-0.087598, 0.69202, 1.647561], [2.388171, 6.62007, 2.931775], [1.150387, 2.50257, 2.750571], [-0.084, 0.834658, 4.118175], [2.38156, 4.347569, 3.866848], [3.638102, 8.366006, 13.206722], [1.163614, 4.833423, 13.296873], [-0.070795, 2.964133, 12.064025], [-0.070125, 6.564415, 12.067342], [1.160799, 4.813217, 10.843125], [1.149329, 8.333613, 10.879243], [2.386362, 6.633636, 9.659419], [1.156881, 2.600511, 9.90753], [1.157983, 8.396578, 8.453165], [-0.095024, 4.359965, 8.722325], [1.209405, 2.702774, 7.493924], [1.155936, 6.194597, 7.517744], [2.385621, 4.47317, 6.281963], [2.363233, 8.041454, 6.27522], [1.150019, 6.169256, 5.056474], [1.15786, 2.652386, 5.154957], [2.406305, 6.663239, 14.481668], [4.873447, 10.201036, 14.251157], [3.640352, 8.509201, 15.609767], [2.403207, 4.412086, 15.42548], [4.875432, 10.321855, 16.721028], [3.640581, 6.226451, 16.571102], [2.40633, 4.560734, 17.870264], [2.405076, 8.042752, 17.687845], [4.857854, 2.974392, 0.681277], [4.854589, 6.454563, 0.500916], [3.621679, 4.793984, 1.797647], [2.383434, 0.693582, 1.638253], [4.859008, 6.607939, 2.944528], [3.620024, 2.500437, 2.752608], [2.386909, 0.813564, 4.107875], [4.855685, 4.332898, 3.891184], [-1.300526, 8.362607, 13.214623], [3.640602, 4.832861, 13.293669], [2.399226, 2.969703, 12.083213], [2.398504, 6.551755, 12.064297], [3.630383, 4.808425, 10.84202], [3.633727, 8.329777, 10.86118], [4.863485, 6.59229, 9.614859], [3.629796, 2.597604, 9.90335], [3.633413, 8.443114, 8.456015], [2.391859, 4.404658, 8.734788], [3.57667, 2.704792, 7.493378], [3.598853, 6.202528, 7.530151], [4.846116, 4.492217, 6.322122], [4.861875, 7.811947, 6.246318], [3.611371, 6.162918, 5.049515], [3.613023, 2.65889, 5.155138], [4.875054, 6.665352, 14.476582], [-0.068619, 10.200895, 14.254574], [-1.302901, 8.509263, 15.6118], [4.873249, 4.408913, 15.433099], [-0.066509, 10.322518, 16.72201], [-1.304402, 6.227232, 16.568678], [4.877681, 4.558837, 17.86951], [4.875379, 8.044809, 17.689579], [-0.087882, 2.972009, 0.682081], [-0.086679, 6.456163, 0.495331], [6.092581, 4.793909, 1.798667], [4.858796, 0.694878, 1.642534], [-0.088, 6.608377, 2.941213], [6.092442, 2.497542, 2.778346], [4.855755, 0.836235, 4.115112], [-0.081063, 4.330405, 3.891296], [1.171815, 8.362127, 13.219257], [6.108699, 4.837644, 13.299735], [4.868675, 2.968497, 12.062173], [4.865167, 6.56135, 12.06029], [6.102101, 4.840044, 10.889526], [-1.319992, 8.327761, 10.866042], [-0.069142, 6.590482, 9.635037], [6.101651, 2.632506, 9.936228], [-1.31354, 8.441979, 8.465063], [4.888153, 4.365188, 8.714306], [6.096153, 2.04001, 7.191978], [6.117484, 6.200999, 7.526336], [-0.076076, 4.467157, 6.327], [-0.055441, 8.034815, 6.279015], [6.110965, 6.160626, 5.049807], [6.089877, 2.727109, 5.16655]]}}, {"cell": "(10-13) twin boundary with one F", "site": "in place of one Co, 0.7 Å from site 1, with like sites only 2.33 Å apart, 4 neighbours at 2.02–2.16 Å and the next at 2.62", "energy_from_the_grain_eV": -0.628, "dft_version": "0.2.0", "k_mesh": [5, 4, 2], "energy_eV": -488299.85631256097, "stress_GPa": [[0.6325, -0.0532, 0.039], [-0.0532, -0.8485, 0.6991], [0.039, 0.6991, -1.3683]], "total_site_moment_bohr_magnetons": 181.39, "start_made_by": "relaxation in the learned potential PET-MAD", "start_angstrom": {"symbols": ["Co", "Co", "Co", "Co", "Co", "Co", "Co", "Co", "Co", "Co", "Co", "Co", "Co", "Co", "Co", "Co", "Co", "Co", "Co", "Co", "Co", "Co", "Co", "Co", "Co", "Co", "Co", "Co", "Co", "Co", "Co", "Co", "Co", "Co", "Co", "Co", "Co", "Co", "Co", "Co", "Co", "Co", "Co", "Co", "Co", "Co", "Co", "Co", "Co", "Co", "Co", "Co", "Co", "Co", "Co", "Co", "Co", "Co", "Co", "Co", "Co", "Co", "Co", "F", "Co", "Co", "Co", "Co", "Co", "Co", "Co", "Co", "Co", "Co", "Co", "Co", "Co", "Co", "Co", "Co", "Co", "Co", "Co", "Co", "Co", "Co", "Co", "Co", "Co", "Co", "Co", "Co", "Co", "Co", "Co", "Co"], "cell": [[7.4136, 0.0, 0.0], [-1.2356, 7.573413, 0.0], [-1.215007, 3.408036, 18.323157]], "positions": [[-0.067801, 6.660032, 14.475657], [2.40209, 10.1999, 14.239669], [1.168039, 8.50262, 15.610204], [-0.068801, 4.406549, 15.414832], [2.403691, 10.313302, 16.720603], [1.167621, 6.224469, 16.554467], [-0.06715, 4.553161, 17.865467], [-0.066681, 8.04024, 17.67637], [2.388033, 2.966008, 0.677682], [2.38471, 6.450844, 0.480145], [1.149353, 4.775779, 1.790257], [-0.087458, 0.691685, 1.621973], [2.387879, 6.597643, 2.925638], [1.166087, 2.511198, 2.751263], [-0.084608, 0.808996, 4.107663], [2.391905, 4.332895, 3.88784], [3.638628, 8.365965, 13.206113], [1.165236, 4.836987, 13.294773], [-0.071592, 2.972442, 12.06804], [-0.073223, 6.558272, 12.054912], [1.159067, 4.81955, 10.845714], [1.159949, 8.340626, 10.874613], [2.394063, 6.629375, 9.646622], [1.153829, 2.599866, 9.900538], [1.149929, 8.420004, 8.447182], [-0.079635, 4.390601, 8.723169], [1.154956, 2.689096, 7.473801], [1.155161, 6.195046, 7.516264], [2.370156, 4.496331, 6.298994], [2.392758, 7.893233, 6.322048], [1.138502, 6.167211, 5.042884], [1.102809, 2.65804, 5.148477], [2.403174, 6.660178, 14.476188], [4.872668, 10.199957, 14.241051], [3.639166, 8.503277, 15.611303], [2.402579, 4.4067, 15.414499], [4.874824, 10.314794, 16.71916], [3.639405, 6.224875, 16.555436], [2.405579, 4.552704, 17.866281], [2.40413, 8.041773, 17.676676], [4.852957, 2.962938, 0.676849], [4.854101, 6.450162, 0.478669], [3.623757, 4.762949, 1.817134], [2.387704, 0.6974, 1.621945], [4.849186, 6.602625, 2.927017], [3.622794, 2.510193, 2.76621], [2.348227, 0.784634, 4.06073], [4.853073, 4.337145, 3.88948], [-1.303725, 8.364868, 13.208053], [3.636154, 4.835858, 13.293146], [2.400699, 2.971906, 12.061325], [2.396956, 6.558411, 12.055577], [3.631356, 4.820495, 10.848688], [3.625403, 8.341105, 10.87638], [4.863983, 6.625922, 9.645727], [3.63041, 2.601725, 9.857485], [3.634805, 8.4235, 8.450093], [2.388265, 4.391902, 8.722746], [3.62941, 2.742112, 7.456364], [3.635506, 6.19563, 7.515167], [4.883309, 4.498151, 6.300997], [4.869328, 8.039991, 6.283339], [3.629492, 6.140497, 5.043206], [3.613819, 2.129818, 5.579995], [4.873683, 6.660174, 14.476016], [-0.068324, 10.199692, 14.241646], [-1.303783, 8.503268, 15.611815], [4.872826, 4.406609, 15.414945], [-0.066442, 10.315082, 16.719274], [-1.304163, 6.224795, 16.553379], [4.876519, 4.553422, 17.866067], [4.874327, 8.04158, 17.680729], [-0.085335, 2.958733, 0.676786], [-0.087134, 6.451305, 0.475679], [6.090963, 4.794524, 1.801257], [4.853183, 0.693512, 1.625331], [-0.077291, 6.605359, 2.923252], [6.074884, 2.51102, 2.749228], [4.899605, 0.776665, 4.067284], [-0.087587, 4.361131, 3.870356], [1.167315, 8.365734, 13.204929], [6.107565, 4.838319, 13.294227], [4.868916, 2.972308, 12.062181], [4.867814, 6.558211, 12.0566], [6.103275, 4.820803, 10.844916], [-1.312192, 8.337622, 10.876838], [-0.078166, 6.62418, 9.637978], [6.106816, 2.594016, 9.903435], [-1.313033, 8.416412, 8.454906], [4.875481, 4.390141, 8.722896], [6.103316, 2.68619, 7.473217], [6.093849, 6.197923, 7.519264], [-0.087414, 4.468045, 6.300388], [-0.087532, 8.049816, 6.285245], [6.097619, 6.176325, 5.052334], [6.1392, 2.655885, 5.14709]]}, "relaxed_by_dft_angstrom": {"symbols": ["Co", "Co", "Co", "Co", "Co", "Co", "Co", "Co", "Co", "Co", "Co", "Co", "Co", "Co", "Co", "Co", "Co", "Co", "Co", "Co", "Co", "Co", "Co", "Co", "Co", "Co", "Co", "Co", "Co", "Co", "Co", "Co", "Co", "Co", "Co", "Co", "Co", "Co", "Co", "Co", "Co", "Co", "Co", "Co", "Co", "Co", "Co", "Co", "Co", "Co", "Co", "Co", "Co", "Co", "Co", "Co", "Co", "Co", "Co", "Co", "Co", "Co", "Co", "F", "Co", "Co", "Co", "Co", "Co", "Co", "Co", "Co", "Co", "Co", "Co", "Co", "Co", "Co", "Co", "Co", "Co", "Co", "Co", "Co", "Co", "Co", "Co", "Co", "Co", "Co", "Co", "Co", "Co", "Co", "Co", "Co"], "cell": [[7.4136, 0.0, 0.0], [-1.2356, 7.573413, 0.0], [-1.215007, 3.408036, 18.323157]], "positions": [[-0.064852, 6.654582, 14.474586], [2.403451, 10.197453, 14.246422], [1.167972, 8.506092, 15.602093], [-0.067449, 4.408495, 15.424022], [2.404641, 10.311566, 16.728917], [1.166715, 6.225231, 16.566086], [-0.064195, 4.550073, 17.879889], [-0.0621, 8.050347, 17.683909], [2.386686, 2.966765, 0.686909], [2.379699, 6.471012, 0.490471], [1.155485, 4.785308, 1.812315], [-0.090928, 0.70774, 1.639918], [2.385363, 6.597804, 2.963601], [1.145236, 2.521228, 2.746599], [-0.081383, 0.798609, 4.122298], [2.410491, 4.342835, 3.883846], [3.641675, 8.35406, 13.209784], [1.166908, 4.822384, 13.288278], [-0.07248, 2.956275, 12.06485], [-0.073172, 6.544696, 12.060351], [1.159364, 4.806325, 10.847463], [1.158087, 8.331479, 10.875372], [2.392618, 6.613613, 9.633722], [1.153627, 2.587845, 9.890055], [1.156471, 8.444118, 8.460453], [-0.084672, 4.389613, 8.733237], [1.14733, 2.687081, 7.471017], [1.143423, 6.189119, 7.526661], [2.376942, 4.496743, 6.27531], [2.390072, 7.815545, 6.32825], [1.124707, 6.187688, 5.046601], [1.097163, 2.686742, 5.134056], [2.404734, 6.650947, 14.477659], [4.875052, 10.194841, 14.245622], [3.640827, 8.507524, 15.600696], [2.403833, 4.406439, 15.424678], [4.877192, 10.321631, 16.710292], [3.640202, 6.227763, 16.563269], [2.407662, 4.561306, 17.863072], [2.404821, 8.044795, 17.678224], [4.854572, 2.961611, 0.691204], [4.861875, 6.47006, 0.482672], [3.620319, 4.829827, 1.753275], [2.3878, 0.699955, 1.650681], [4.867318, 6.585524, 2.945295], [3.621421, 2.547777, 2.737467], [2.385161, 0.845266, 4.108529], [4.835832, 4.33307, 3.881255], [-1.300693, 8.354252, 13.217871], [3.637536, 4.827467, 13.283611], [2.40198, 2.958472, 12.061427], [2.396866, 6.544631, 12.054261], [3.62963, 4.809418, 10.847089], [3.622414, 8.3264, 10.870281], [4.858329, 6.613907, 9.634242], [3.628108, 2.584538, 9.859304], [3.626349, 8.440247, 8.456593], [2.392245, 4.367777, 8.699927], [3.624505, 2.744983, 7.430645], [3.643477, 6.186291, 7.525405], [4.871423, 4.473778, 6.273307], [4.885054, 8.040548, 6.299735], [3.641759, 6.190953, 5.051322], [3.617829, 2.031952, 5.391938], [4.874583, 6.65224, 14.473875], [-0.068639, 10.19495, 14.247913], [-1.302286, 8.497955, 15.619181], [4.872791, 4.404536, 15.42661], [-0.065577, 10.320703, 16.711372], [-1.30201, 6.223376, 16.558891], [4.87356, 4.560571, 17.867003], [4.871035, 8.046428, 17.682045], [-0.083518, 2.985193, 0.654849], [-0.087357, 6.455581, 0.489176], [6.089946, 4.784747, 1.808612], [4.859372, 0.691954, 1.655227], [-0.090951, 6.623085, 2.913311], [6.099544, 2.523739, 2.744555], [4.864791, 0.847357, 4.0992], [-0.087571, 4.380538, 3.864292], [1.17043, 8.355919, 13.211808], [6.108469, 4.821686, 13.289822], [4.865631, 2.954933, 12.059685], [4.869045, 6.545294, 12.056148], [6.099349, 4.806907, 10.851476], [-1.321266, 8.327213, 10.882996], [-0.077027, 6.63364, 9.647169], [6.099303, 2.590744, 9.892412], [-1.314709, 8.414855, 8.466215], [4.865807, 4.365084, 8.701285], [6.105509, 2.68001, 7.470286], [6.096657, 6.194991, 7.518843], [-0.08269, 4.479008, 6.321279], [-0.107059, 8.04887, 6.304128], [6.096861, 6.183474, 5.058724], [6.154408, 2.682959, 5.133701]]}}, {"cell": "(10-13) twin boundary with one F", "site": "in place of one Co, 0.7 Å from site 4, with like sites only 2.47 Å apart, 4 neighbours at 2.03–2.26 Å and the next at 2.56", "energy_from_the_grain_eV": -0.472, "dft_version": "0.2.0", "k_mesh": [5, 4, 2], "energy_eV": -488299.6869303024, "stress_GPa": [[0.1828, -0.0249, 0.0316], [-0.0249, -0.8789, 0.3332], [0.0316, 0.3332, -2.5091]], "total_site_moment_bohr_magnetons": 181.58, "start_made_by": "relaxation in the learned potential PET-MAD", "start_angstrom": {"symbols": ["Co", "Co", "Co", "Co", "Co", "Co", "Co", "Co", "Co", "Co", "Co", "Co", "Co", "Co", "Co", "Co", "Co", "Co", "Co", "Co", "Co", "Co", "Co", "Co", "Co", "Co", "Co", "Co", "Co", "F", "Co", "Co", "Co", "Co", "Co", "Co", "Co", "Co", "Co", "Co", "Co", "Co", "Co", "Co", "Co", "Co", "Co", "Co", "Co", "Co", "Co", "Co", "Co", "Co", "Co", "Co", "Co", "Co", "Co", "Co", "Co", "Co", "Co", "Co", "Co", "Co", "Co", "Co", "Co", "Co", "Co", "Co", "Co", "Co", "Co", "Co", "Co", "Co", "Co", "Co", "Co", "Co", "Co", "Co", "Co", "Co", "Co", "Co", "Co", "Co", "Co", "Co", "Co", "Co", "Co", "Co"], "cell": [[7.4136, 0.0, 0.0], [-1.2356, 7.573413, 0.0], [-1.215007, 3.408036, 18.323157]], "positions": [[-0.0681, 6.645074, 14.480869], [2.402177, 10.184159, 14.249447], [1.167911, 8.489623, 15.619019], [-0.068603, 4.392125, 15.419136], [2.404169, 10.301696, 16.722104], [1.167181, 6.210158, 16.554833], [-0.06783, 4.537873, 17.863488], [-0.068069, 8.030953, 17.67412], [2.383532, 2.953719, 0.66721], [2.383477, 6.435994, 0.478942], [1.147748, 4.768456, 1.792244], [-0.088108, 0.68146, 1.626321], [2.387155, 6.593006, 2.946235], [1.143706, 2.50092, 2.726744], [-0.0843, 0.795845, 4.105263], [2.383571, 4.34318, 3.879729], [3.637356, 8.348432, 13.219779], [1.165487, 4.82212, 13.301717], [-0.070529, 2.95576, 12.080316], [-0.073587, 6.538481, 12.065882], [1.159155, 4.801548, 10.855428], [1.150041, 8.320318, 10.902492], [2.395384, 6.617226, 9.635603], [1.155988, 2.590447, 9.917018], [1.140095, 8.400164, 8.539075], [-0.076404, 4.374251, 8.726426], [1.153591, 2.66254, 7.486769], [1.15976, 6.187419, 7.521895], [2.379162, 4.475582, 6.300458], [2.35812, 8.739761, 6.3215], [1.154232, 6.166936, 5.053222], [1.144327, 2.631595, 5.140512], [2.402833, 6.644387, 14.482727], [4.874031, 10.183454, 14.24974], [3.63874, 8.489188, 15.618726], [2.402125, 4.391661, 15.419315], [4.875447, 10.300943, 16.721941], [3.638743, 6.209322, 16.553509], [2.40477, 4.536964, 17.865643], [2.40385, 8.029341, 17.675541], [4.85701, 2.951673, 0.665433], [4.855729, 6.439974, 0.480086], [3.621954, 4.770658, 1.788965], [2.380558, 0.676935, 1.61172], [4.858749, 6.582928, 2.92918], [3.619451, 2.483735, 2.722137], [2.359831, 0.791369, 4.029723], [4.859787, 4.334425, 3.875032], [-1.303357, 8.349392, 13.21275], [3.636819, 4.82179, 13.301473], [2.400022, 2.959577, 12.083305], [2.397658, 6.539484, 12.067233], [3.632609, 4.804729, 10.859145], [3.639832, 8.323136, 10.903208], [4.866361, 6.604332, 9.649933], [3.630617, 2.575852, 9.92385], [3.650895, 8.401122, 8.534348], [2.391365, 4.384249, 8.720372], [3.630874, 2.688516, 7.546561], [3.62687, 6.193947, 7.519692], [4.869046, 4.454347, 6.300056], [4.901461, 8.023034, 6.287859], [3.620716, 6.174322, 5.055949], [3.619896, 2.645451, 5.084956], [4.874583, 6.645014, 14.480655], [-0.069217, 10.184365, 14.249274], [-1.303176, 8.489119, 15.613195], [4.873493, 4.391826, 15.418861], [-0.0676, 10.301526, 16.721794], [-1.303481, 6.209999, 16.552596], [4.877441, 4.538674, 17.863061], [4.875361, 8.029606, 17.672057], [-0.085981, 2.950534, 0.665503], [-0.087986, 6.438513, 0.479537], [6.0927, 4.768504, 1.78676], [4.859892, 0.678617, 1.611164], [-0.088879, 6.580376, 2.929441], [6.09948, 2.512244, 2.732268], [4.884653, 0.793409, 4.033713], [-0.087525, 4.336304, 3.872708], [1.16858, 8.347983, 13.219746], [6.107933, 4.820726, 13.303742], [4.871172, 2.958241, 12.08501], [4.869196, 6.540063, 12.065332], [6.104265, 4.802124, 10.860008], [-1.313757, 8.324012, 10.884417], [-0.07925, 6.600787, 9.648928], [6.108995, 2.600454, 9.911217], [-1.310918, 8.397021, 8.462703], [4.871301, 4.374458, 8.724349], [6.107076, 2.654628, 7.483864], [6.100687, 6.179507, 7.515683], [-0.080901, 4.452936, 6.300051], [-0.116517, 8.028507, 6.286519], [6.0951, 6.159853, 5.058902], [6.094947, 2.624022, 5.143365]]}, "relaxed_by_dft_angstrom": {"symbols": ["Co", "Co", "Co", "Co", "Co", "Co", "Co", "Co", "Co", "Co", "Co", "Co", "Co", "Co", "Co", "Co", "Co", "Co", "Co", "Co", "Co", "Co", "Co", "Co", "Co", "Co", "Co", "Co", "Co", "F", "Co", "Co", "Co", "Co", "Co", "Co", "Co", "Co", "Co", "Co", "Co", "Co", "Co", "Co", "Co", "Co", "Co", "Co", "Co", "Co", "Co", "Co", "Co", "Co", "Co", "Co", "Co", "Co", "Co", "Co", "Co", "Co", "Co", "Co", "Co", "Co", "Co", "Co", "Co", "Co", "Co", "Co", "Co", "Co", "Co", "Co", "Co", "Co", "Co", "Co", "Co", "Co", "Co", "Co", "Co", "Co", "Co", "Co", "Co", "Co", "Co", "Co", "Co", "Co", "Co", "Co"], "cell": [[7.4136, 0.0, 0.0], [-1.2356, 7.573413, 0.0], [-1.215007, 3.408036, 18.323157]], "positions": [[-0.065737, 6.658095, 14.470114], [2.402625, 10.187053, 14.25367], [1.16835, 8.502137, 15.598298], [-0.068764, 4.392137, 15.426603], [2.404179, 10.309225, 16.707261], [1.167684, 6.202187, 16.563176], [-0.065545, 4.543406, 17.856857], [-0.066663, 8.017697, 17.679854], [2.385213, 2.955593, 0.661194], [2.383842, 6.431685, 0.480114], [1.154096, 4.771279, 1.780811], [-0.089744, 0.662124, 1.630175], [2.385926, 6.576505, 2.916194], [1.148522, 2.47774, 2.740538], [-0.084256, 0.804737, 4.072648], [2.393898, 4.303388, 3.88694], [3.641736, 8.346058, 13.221801], [1.164905, 4.827473, 13.290018], [-0.071505, 2.954121, 12.067408], [-0.075303, 6.546197, 12.057247], [1.158516, 4.800539, 10.865068], [1.1572, 8.317095, 10.87132], [2.395899, 6.623732, 9.638966], [1.161624, 2.590505, 9.88319], [1.112968, 8.420072, 8.4871], [-0.079673, 4.390085, 8.718488], [1.144122, 2.698217, 7.467121], [1.120378, 6.166086, 7.50638], [2.382963, 4.474314, 6.286874], [2.36184, 8.557794, 6.728195], [1.133607, 6.171495, 5.043931], [1.142273, 2.637892, 5.130016], [2.404332, 6.654912, 14.471435], [4.874963, 10.186163, 14.255262], [3.639598, 8.504286, 15.599051], [2.40308, 4.390729, 15.426172], [4.876048, 10.311301, 16.710096], [3.638143, 6.202733, 16.562633], [2.404813, 4.545024, 17.852356], [2.404117, 8.014403, 17.684253], [4.854698, 2.95304, 0.66331], [4.853877, 6.429673, 0.483291], [3.618155, 4.775473, 1.772768], [2.388286, 0.660112, 1.638751], [4.86299, 6.567297, 2.91162], [3.620552, 2.48223, 2.749073], [2.370006, 0.787355, 4.053226], [4.849726, 4.302992, 3.887288], [-1.301458, 8.34993, 13.216689], [3.638202, 4.822633, 13.287355], [2.393729, 2.955989, 12.074691], [2.397491, 6.542332, 12.061446], [3.632579, 4.814583, 10.861494], [3.621556, 8.323122, 10.883571], [4.860601, 6.62594, 9.649435], [3.629237, 2.607761, 9.942476], [3.677473, 8.420964, 8.488377], [2.377668, 4.410306, 8.744563], [3.632252, 2.820768, 7.585971], [3.661852, 6.175156, 7.503728], [4.875295, 4.448947, 6.283832], [4.884016, 8.001363, 6.262539], [3.635696, 6.176571, 5.059216], [3.624559, 2.603301, 5.148712], [4.874758, 6.655269, 14.473707], [-0.068219, 10.185638, 14.253511], [-1.303342, 8.500664, 15.599752], [4.874102, 4.391356, 15.426488], [-0.06708, 10.310565, 16.705684], [-1.301789, 6.199986, 16.5671], [4.874695, 4.546382, 17.853518], [4.874762, 8.01766, 17.678243], [-0.086644, 2.957855, 0.661868], [-0.086527, 6.423663, 0.485557], [6.088482, 4.772177, 1.774122], [4.852889, 0.658776, 1.640694], [-0.092706, 6.577883, 2.905529], [6.09394, 2.478007, 2.742183], [4.872223, 0.784596, 4.057357], [-0.08617, 4.325124, 3.861818], [1.170266, 8.349325, 13.213583], [6.111104, 4.827465, 13.291696], [4.87738, 2.955871, 12.079141], [4.875266, 6.545063, 12.062104], [6.105045, 4.799681, 10.869093], [-1.314502, 8.331295, 10.876859], [-0.081286, 6.610328, 9.640662], [6.098934, 2.586473, 9.884511], [-1.308987, 8.431543, 8.468756], [4.889459, 4.413696, 8.735195], [6.120374, 2.682595, 7.465644], [6.100097, 6.202711, 7.492865], [-0.090526, 4.461727, 6.276926], [-0.100581, 8.011664, 6.262393], [6.091262, 6.167389, 5.052598], [6.098771, 2.624536, 5.128917]]}}, {"cell": "clean Σ7(0001) twist boundary", "dft_version": "0.2.0", "k_mesh": [5, 5, 2], "energy_eV": -431046.17620130535, "stress_GPa": [[-1.3442, -0.006, 0.0108], [-0.006, -1.329, -0.0313], [0.0108, -0.0313, -3.2466]], "total_site_moment_bohr_magnetons": 160.09, "start_made_by": "relaxation in the learned potential PET-OMat", "start_angstrom": {"symbols": ["Co", "Co", "Co", "Co", "Co", "Co", "Co", "Co", "Co", "Co", "Co", "Co", "Co", "Co", "Co", "Co", "Co", "Co", "Co", "Co", "Co", "Co", "Co", "Co", "Co", "Co", "Co", "Co", "Co", "Co", "Co", "Co", "Co", "Co", "Co", "Co", "Co", "Co", "Co", "Co", "Co", "Co", "Co", "Co", "Co", "Co", "Co", "Co", "Co", "Co", "Co", "Co", "Co", "Co", "Co", "Co", "Co", "Co", "Co", "Co", "Co", "Co", "Co", "Co", "Co", "Co", "Co", "Co", "Co", "Co", "Co", "Co", "Co", "Co", "Co", "Co", "Co", "Co", "Co", "Co", "Co", "Co", "Co", "Co"], "cell": [[6.178, 2.140122, 0.0], [1.2356, 6.420366, 0.0], [1.2356, -3.56687, 24.167073]], "positions": [[3.109958, 3.232717, 21.205928], [8.099019, 4.728176, 19.216501], [3.102737, -1.06841, 21.168282], [1.842533, -1.735277, 19.167559], [4.30839, 1.082923, 21.205928], [3.066512, 0.329176, 19.167559], [5.570951, 3.195693, 21.205928], [4.329766, 2.503778, 19.193029], [5.565366, -1.063092, 21.180393], [5.607125, 4.547676, 19.216501], [6.792076, 1.072266, 21.168282], [5.461155, 0.375604, 19.216501], [8.036886, 3.227232, 21.168282], [6.844653, 2.497068, 19.167559], [0.62075, 0.366037, 1.018913], [8.038783, 4.641519, 23.182431], [1.853599, 2.504658, 1.017459], [1.856845, -1.771724, 23.183884], [3.093213, 4.64079, 1.018913], [3.09092, 0.359794, 23.183884], [4.332936, 6.784751, 1.018913], [4.329766, 2.503778, 23.198662], [4.329766, 2.503778, 1.002681], [4.326596, -1.777195, 23.182431], [5.568612, 4.647761, 1.017459], [5.56632, 0.366766, 23.182431], [6.802687, 6.77928, 1.017459], [6.805933, 2.502897, 23.183884], [0.560513, 0.27938, 4.984842], [5.549575, 1.774838, 2.995415], [1.814879, 2.510487, 5.033784], [0.622646, 1.780323, 3.033061], [3.198378, 4.631952, 4.984842], [1.867456, 3.935289, 3.033061], [3.052408, 0.459879, 4.984842], [3.094166, 6.070648, 3.02095], [4.329766, 2.503778, 5.008314], [3.088582, 1.811862, 2.995415], [5.593021, 4.678379, 5.033784], [4.351142, 3.924633, 2.995415], [6.816999, 6.742833, 5.033784], [5.556796, 6.075965, 3.033061], [1.35106, -1.677017, 15.078952], [6.196111, 0.234161, 17.068379], [4.862754, 3.838095, 15.116598], [3.460077, 3.582513, 17.117321], [7.140845, 2.893567, 15.078952], [5.698824, 2.717583, 17.117321], [3.261794, -0.125582, 15.078952], [1.858566, -0.349718, 17.091851], [6.800966, 5.357274, 15.104486], [4.126539, -1.165478, 17.068379], [2.90772, 2.2982, 15.116598], [7.609048, 4.162406, 17.068379], [5.218825, 1.375039, 15.116598], [3.830398, 1.211237, 17.117321], [2.564355, 4.742569, 11.098894], [6.095178, 0.264987, 13.102449], [4.855951, 3.824851, 11.100347], [3.448776, 3.620003, 13.100996], [7.151322, 2.913273, 11.098894], [5.736941, 2.708625, 13.100996], [3.273622, -0.144509, 11.098894], [1.858566, -0.349718, 13.086218], [6.800966, 5.357274, 11.115126], [5.38591, 5.152064, 13.102449], [2.922591, 2.298931, 11.100347], [1.508211, 2.094282, 13.102449], [5.210756, 1.387552, 11.100347], [3.803581, 1.182705, 13.100996], [2.463421, 4.773394, 7.132964], [7.308473, 6.684573, 9.122391], [4.829134, 3.796319, 7.084023], [3.440708, 3.632517, 9.084745], [1.050484, 0.84515, 7.132964], [5.751812, 2.709356, 9.084745], [4.532993, 6.173033, 7.132964], [1.858566, -0.349718, 9.096857], [6.800966, 5.357274, 7.109492], [5.397738, 5.133138, 9.122391], [2.960709, 2.289972, 7.084023], [1.518688, 2.113989, 9.122391], [5.199456, 1.425042, 7.084023], [3.796779, 1.169461, 9.084745]]}, "relaxed_by_dft_angstrom": {"symbols": ["Co", "Co", "Co", "Co", "Co", "Co", "Co", "Co", "Co", "Co", "Co", "Co", "Co", "Co", "Co", "Co", "Co", "Co", "Co", "Co", "Co", "Co", "Co", "Co", "Co", "Co", "Co", "Co", "Co", "Co", "Co", "Co", "Co", "Co", "Co", "Co", "Co", "Co", "Co", "Co", "Co", "Co", "Co", "Co", "Co", "Co", "Co", "Co", "Co", "Co", "Co", "Co", "Co", "Co", "Co", "Co", "Co", "Co", "Co", "Co", "Co", "Co", "Co", "Co", "Co", "Co", "Co", "Co", "Co", "Co", "Co", "Co", "Co", "Co", "Co", "Co", "Co", "Co", "Co", "Co", "Co", "Co", "Co", "Co"], "cell": [[6.178, 2.140122, 0.0], [1.2356, 6.420366, 0.0], [1.2356, -3.56687, 24.167073]], "positions": [[3.113488, 3.237392, 21.178122], [8.104955, 4.732617, 19.207993], [3.109112, -1.064983, 21.14821], [1.845696, -1.74068, 19.164713], [4.302576, 1.083643, 21.178122], [3.06961, 0.334617, 19.164713], [5.573234, 3.190298, 21.178122], [4.329766, 2.503778, 19.206269], [5.565366, -1.063092, 21.175832], [5.608003, 4.540315, 19.207993], [6.791856, 1.065032, 21.14821], [5.454341, 0.378523, 19.207993], [8.030731, 3.231041, 21.14821], [6.838393, 2.497031, 19.164713], [0.619379, 0.366729, 1.002921], [8.040153, 4.640826, 23.198422], [1.853692, 2.502887, 0.995248], [1.855358, -1.77269, 23.206095], [3.093298, 4.639257, 1.002921], [3.0925, 0.358989, 23.206095], [4.334221, 6.785591, 1.002921], [4.329766, 2.503778, 23.218346], [4.329766, 2.503778, 0.982997], [4.325311, -1.778036, 23.198422], [5.567032, 4.648567, 0.995248], [5.566234, 0.368299, 23.198422], [6.804175, 6.780246, 0.995248], [6.805841, 2.504668, 23.206095], [0.554578, 0.274939, 4.99335], [5.546044, 1.770163, 3.023222], [1.821139, 2.510525, 5.03663], [0.628802, 1.776515, 3.053133], [3.205192, 4.629032, 4.99335], [1.867677, 3.942524, 3.053133], [3.051529, 0.467241, 4.99335], [3.094166, 6.070648, 3.025511], [4.329766, 2.503778, 4.995074], [3.086298, 1.817257, 3.023222], [5.589923, 4.672939, 5.03663], [4.356956, 3.923913, 3.023222], [6.813837, 6.748235, 5.03663], [5.55042, 6.072539, 3.053133], [1.356725, -1.678507, 15.106758], [6.203522, 0.234343, 17.076887], [4.869883, 3.839346, 15.13667], [3.459219, 3.588715, 17.120167], [7.136722, 2.889405, 15.106758], [5.704623, 2.715225, 17.120167], [3.260251, -0.119931, 15.106758], [1.858566, -0.349718, 17.078611], [6.800966, 5.357274, 15.109048], [4.122676, -1.15915, 17.076887], [2.903072, 2.303748, 15.13667], [7.6055, 4.155896, 17.076887], [5.216344, 1.368239, 15.13667], [3.825457, 1.207394, 17.120167], [2.563706, 4.741177, 11.114885], [6.095826, 0.266379, 13.086458], [4.854928, 3.8263, 11.122559], [3.44701, 3.619842, 13.078785], [7.15044, 2.914531, 11.114885], [5.737685, 2.710235, 13.078785], [3.275152, -0.144374, 11.114885], [1.858566, -0.349718, 13.066533], [6.800966, 5.357274, 11.13481], [5.384381, 5.15193, 13.086458], [2.921848, 2.29732, 11.122559], [1.509092, 2.093025, 13.086458], [5.212523, 1.387713, 11.122559], [3.804604, 1.181256, 13.078785], [2.45601, 4.773212, 7.124457], [7.302807, 6.686062, 9.094585], [4.834076, 3.800162, 7.081176], [3.443188, 3.639317, 9.064674], [1.054032, 0.851659, 7.124457], [5.756461, 2.703808, 9.064674], [4.536856, 6.166706, 7.124457], [1.858566, -0.349718, 9.092295], [6.800966, 5.357274, 7.122733], [5.399281, 5.127486, 9.094585], [2.95491, 2.292331, 7.081176], [1.52281, 2.118151, 9.094585], [5.200313, 1.418841, 7.081176], [3.78965, 1.168209, 9.064674]]}}, {"cell": "Σ7(0001) twist boundary with one F", "site": "in place of one Co, with the grains slid, 5 neighbours at 2.15–2.28 Å and the next at 2.58", "energy_from_the_grain_eV": -0.836, "dft_version": "0.2.0", "k_mesh": [5, 5, 2], "energy_eV": -426722.1320376554, "stress_GPa": [[-1.7213, 0.034, -0.2445], [0.034, -1.7534, -0.0246], [-0.2445, -0.0246, -2.5092]], "total_site_moment_bohr_magnetons": 158.61, "start_made_by": "relaxation in the learned potential PET-MAD", "start_angstrom": {"symbols": ["Co", "Co", "Co", "Co", "Co", "Co", "Co", "Co", "Co", "Co", "Co", "Co", "Co", "Co", "Co", "Co", "Co", "Co", "Co", "Co", "Co", "Co", "Co", "Co", "Co", "Co", "Co", "Co", "Co", "Co", "Co", "Co", "Co", "Co", "Co", "Co", "Co", "Co", "F", "Co", "Co", "Co", "Co", "Co", "Co", "Co", "Co", "Co", "Co", "Co", "Co", "Co", "Co", "Co", "Co", "Co", "Co", "Co", "Co", "Co", "Co", "Co", "Co", "Co", "Co", "Co", "Co", "Co", "Co", "Co", "Co", "Co", "Co", "Co", "Co", "Co", "Co", "Co", "Co", "Co", "Co", "Co", "Co", "Co"], "cell": [[6.178, 2.140122, 0.0], [1.2356, 6.420366, 0.0], [1.2356, -3.56687, 24.167073]], "positions": [[2.812057, 2.88171, 21.184121], [7.795518, 4.305594, 19.22677], [2.838385, -1.41601, 21.139115], [1.546063, -2.118717, 19.192126], [4.062948, 0.732898, 21.180848], [2.880059, 0.015893, 19.191144], [5.322067, 2.858791, 21.163282], [4.047466, 2.214751, 19.297921], [5.28302, -1.414128, 21.163732], [5.304903, 4.210838, 19.109144], [6.521457, 0.711844, 21.173596], [5.223256, 0.038585, 19.164444], [7.761049, 2.849806, 21.156722], [6.584128, 2.108046, 19.144027], [0.354034, 0.012988, 0.997515], [7.765708, 4.282772, 23.201547], [1.587933, 2.14889, 0.999401], [1.588361, -2.128424, 23.210973], [2.817806, 4.28165, 0.998795], [2.825202, 0.003898, 23.209814], [4.055963, 6.424464, 1.000764], [4.05975, 2.151249, 23.212565], [4.057153, 2.138268, 0.982995], [4.052962, -2.133778, 23.187402], [5.29825, 4.287144, 1.019968], [5.295862, 0.008084, 23.200253], [6.530763, 6.423901, 0.989249], [6.531694, 2.14956, 23.211048], [0.337156, -0.053566, 5.04391], [5.312263, 1.443776, 3.021986], [1.620671, 2.15432, 5.057073], [0.369554, 1.422238, 3.067101], [2.869779, 4.187404, 5.029082], [1.557268, 3.578221, 3.060232], [2.749689, 0.111392, 5.04559], [2.828626, 5.685716, 3.029617], [4.073384, 2.064519, 4.934741], [2.80566, 1.430188, 3.034644], [4.896211, 4.504885, 5.245006], [4.063432, 3.544287, 2.985168], [6.573537, 6.476576, 5.037134], [5.283965, 5.730611, 3.026643], [1.620867, -1.346669, 15.127309], [6.462632, 0.608918, 17.182551], [5.156552, 4.192786, 15.119999], [3.790382, 3.926313, 17.135843], [7.417607, 3.273574, 15.10619], [6.011724, 3.087662, 17.098569], [3.543314, 0.199175, 15.109803], [2.072042, 0.006973, 16.99825], [7.074536, 5.722967, 15.127765], [4.392825, -0.844971, 17.140606], [3.211846, 2.660755, 15.133107], [7.953347, 4.561373, 17.063467], [5.497521, 1.718302, 15.149334], [4.080322, 1.478962, 17.087717], [2.848115, 5.10033, 11.115966], [6.378926, 0.621008, 13.100332], [5.141474, 4.182409, 11.127705], [3.729491, 3.978478, 13.076498], [7.431445, 3.268631, 11.124106], [6.021469, 3.060363, 13.077311], [3.560985, 0.212735, 11.124883], [2.137153, 0.004038, 13.076944], [7.088244, 5.714817, 11.13126], [5.672389, 5.506332, 13.084992], [3.205346, 2.659761, 11.133598], [1.794635, 2.453038, 13.091605], [5.496596, 1.738423, 11.124162], [4.087002, 1.530703, 13.082315], [2.767514, 5.176874, 7.107244], [7.606267, 7.048826, 9.084618], [5.143853, 4.175907, 7.12834], [3.725805, 4.001644, 9.062882], [1.286023, 1.142513, 7.073613], [6.036166, 3.045722, 9.053623], [4.868299, 6.597412, 7.142251], [2.152598, 0.021451, 9.100866], [7.111818, 5.672518, 7.201026], [5.68469, 5.498638, 9.097023], [3.165451, 2.698614, 7.066685], [1.810505, 2.440449, 9.108589], [5.444902, 1.72408, 7.049166], [4.065278, 1.55001, 9.08291]]}, "relaxed_by_dft_angstrom": {"symbols": ["Co", "Co", "Co", "Co", "Co", "Co", "Co", "Co", "Co", "Co", "Co", "Co", "Co", "Co", "Co", "Co", "Co", "Co", "Co", "Co", "Co", "Co", "Co", "Co", "Co", "Co", "Co", "Co", "Co", "Co", "Co", "Co", "Co", "Co", "Co", "Co", "Co", "Co", "F", "Co", "Co", "Co", "Co", "Co", "Co", "Co", "Co", "Co", "Co", "Co", "Co", "Co", "Co", "Co", "Co", "Co", "Co", "Co", "Co", "Co", "Co", "Co", "Co", "Co", "Co", "Co", "Co", "Co", "Co", "Co", "Co", "Co", "Co", "Co", "Co", "Co", "Co", "Co", "Co", "Co", "Co", "Co", "Co", "Co"], "cell": [[6.178, 2.140122, 0.0], [1.2356, 6.420366, 0.0], [1.2356, -3.56687, 24.167073]], "positions": [[2.7642, 2.823212, 21.186207], [7.662123, 4.164507, 19.232906], [2.773714, -1.46712, 21.169663], [1.502119, -2.155095, 19.166109], [4.028947, 0.717238, 21.193861], [2.890353, -0.021877, 19.227726], [5.275912, 2.831961, 21.181376], [4.002054, 2.216982, 19.200687], [5.24511, -1.43532, 21.177376], [5.244329, 4.261532, 19.190549], [6.484826, 0.680943, 21.191706], [5.274406, -0.003058, 19.163309], [7.742299, 2.808329, 21.204948], [6.515286, 2.070281, 19.20433], [0.296709, -0.023119, 1.018843], [7.713827, 4.253225, 23.20796], [1.53589, 2.112668, 1.034574], [1.54439, -2.15789, 23.212192], [2.779055, 4.253506, 1.027029], [2.782366, -0.024947, 23.213691], [4.010432, 6.394648, 1.0333], [4.008869, 2.119773, 23.212821], [4.006017, 2.112707, 1.035707], [4.009587, -2.163085, 23.2242], [5.249156, 4.252816, 1.006541], [5.249745, -0.030341, 23.218202], [6.482537, 6.391809, 1.028088], [6.476214, 2.11451, 23.215419], [0.348577, -0.021169, 5.042946], [5.259783, 1.423168, 3.040308], [1.50804, 2.182445, 5.0485], [0.322521, 1.400105, 3.049399], [2.729331, 4.15704, 5.031278], [1.517025, 3.559632, 3.036991], [2.688513, -0.017642, 5.042825], [2.75686, 5.672109, 3.010795], [4.002524, 2.00601, 5.053936], [2.762422, 1.406289, 3.071555], [4.856707, 4.443817, 4.89626], [4.000955, 3.528031, 3.035324], [6.459509, 6.466818, 5.038483], [5.24021, 5.709361, 3.033107], [1.656401, -1.311385, 15.128343], [6.417515, 0.662792, 17.106447], [5.192885, 4.213337, 15.123365], [3.823373, 3.993006, 17.105264], [7.481535, 3.319233, 15.123944], [6.049886, 3.128244, 17.14738], [3.568387, 0.223089, 15.106075], [2.084567, 0.051318, 17.100331], [7.106564, 5.752628, 15.120586], [4.451822, -0.903043, 17.11677], [3.260148, 2.675445, 15.105293], [8.072664, 4.708078, 17.077075], [5.550345, 1.781465, 15.133722], [4.132261, 1.457756, 17.063521], [2.900265, 5.125467, 11.110934], [6.42687, 0.648777, 13.075065], [5.193847, 4.212705, 11.107611], [3.781229, 4.016701, 13.078651], [7.483979, 3.296622, 11.118417], [6.06967, 3.092365, 13.078527], [3.607061, 0.237116, 11.11629], [2.182974, 0.039258, 13.079912], [7.131403, 5.746382, 11.116979], [5.723067, 5.535364, 13.075465], [3.251649, 2.689675, 11.117723], [1.839921, 2.484543, 13.085911], [5.551943, 1.773506, 11.116655], [4.134438, 1.559042, 13.081652], [2.894981, 5.189656, 7.134916], [7.67102, 7.068465, 9.069398], [5.218041, 4.214003, 7.025331], [3.805155, 4.018001, 9.042937], [1.334505, 1.104936, 7.095859], [6.078108, 3.099436, 9.042775], [4.905118, 6.682356, 7.129079], [2.21675, 0.043282, 9.096109], [7.203358, 5.724172, 7.106431], [5.734626, 5.522038, 9.048223], [3.213934, 2.702537, 7.125348], [1.844147, 2.467348, 9.094274], [5.505675, 1.744473, 7.098198], [4.137432, 1.577986, 9.100417]]}}, {"cell": "Σ7(0001) twist boundary with one F", "site": "in place of one Co, with the grains slid, 10 neighbours at 2.18–2.81 Å and the next at 3.13", "energy_from_the_grain_eV": -0.83, "dft_version": "0.2.0", "k_mesh": [5, 5, 2], "energy_eV": -426722.1249091913, "stress_GPa": [[-1.7832, -0.0678, -0.0699], [-0.0678, -1.7029, 0.0728], [-0.0699, 0.0728, -2.4043]], "total_site_moment_bohr_magnetons": 158.66, "start_made_by": "relaxation in the learned potential PET-MAD", "start_angstrom": {"symbols": ["Co", "Co", "Co", "Co", "Co", "Co", "Co", "Co", "Co", "Co", "Co", "Co", "Co", "Co", "Co", "Co", "Co", "Co", "Co", "Co", "Co", "Co", "Co", "Co", "Co", "Co", "Co", "Co", "Co", "Co", "Co", "Co", "Co", "Co", "Co", "Co", "F", "Co", "Co", "Co", "Co", "Co", "Co", "Co", "Co", "Co", "Co", "Co", "Co", "Co", "Co", "Co", "Co", "Co", "Co", "Co", "Co", "Co", "Co", "Co", "Co", "Co", "Co", "Co", "Co", "Co", "Co", "Co", "Co", "Co", "Co", "Co", "Co", "Co", "Co", "Co", "Co", "Co", "Co", "Co", "Co", "Co", "Co", "Co"], "cell": [[6.178, 2.140122, 0.0], [1.2356, 6.420366, 0.0], [1.2356, -3.56687, 24.167073]], "positions": [[2.437157, 3.034933, 21.161895], [7.369826, 4.484381, 19.145478], [2.471095, -1.229327, 21.167546], [1.283199, -1.964637, 19.208643], [3.686209, 0.899523, 21.164683], [2.420985, 0.216903, 19.238593], [4.919735, 3.032412, 21.158416], [3.659487, 2.33347, 19.20032], [4.919971, -1.235883, 21.188185], [4.947506, 4.436918, 19.180243], [6.158093, 0.86084, 21.163163], [4.88175, 0.204266, 19.146263], [7.355393, 3.051317, 21.158464], [6.135133, 2.25658, 19.206448], [-0.026197, 0.193357, 1.007756], [7.390214, 4.461773, 23.202273], [1.207483, 2.321983, 0.990058], [1.211442, -1.95799, 23.212486], [2.43589, 4.46609, 0.992592], [2.443229, 0.186144, 23.210637], [3.684589, 6.602304, 1.006475], [3.679106, 2.326844, 23.198626], [3.681337, 2.31898, 1.018721], [3.678054, -1.958662, 23.200406], [4.918059, 4.471023, 0.985213], [4.915984, 0.188245, 23.199465], [6.153103, 6.608797, 0.989202], [6.150123, 2.324302, 23.210758], [0.028927, 0.155169, 5.04767], [4.932376, 1.597758, 3.044777], [1.148783, 2.305783, 5.023793], [-0.045704, 1.601091, 3.052589], [2.43765, 4.473711, 5.039645], [1.215828, 3.744801, 3.038806], [2.447512, 0.235196, 5.06303], [2.447109, 5.894737, 3.039791], [3.714368, 2.771455, 5.15178], [2.428644, 1.608968, 3.035154], [4.910167, 4.529713, 5.022682], [3.67579, 3.784795, 2.965706], [6.166655, 6.563159, 5.042686], [4.915371, 5.922029, 3.053648], [1.973648, -1.531797, 15.117092], [6.745148, 0.452542, 17.111222], [5.511897, 4.010155, 15.143887], [4.059266, 3.782385, 17.146663], [7.811206, 3.083264, 15.106701], [6.421097, 2.922342, 17.073199], [3.941398, 0.031819, 15.123588], [2.514591, -0.213574, 16.972389], [7.451997, 5.521819, 15.134903], [4.781448, -1.060539, 17.181118], [3.570078, 2.482547, 15.118309], [8.347694, 4.336785, 17.109122], [5.855588, 1.55722, 15.127309], [4.465075, 1.36826, 17.111641], [3.220136, 4.908751, 11.12471], [6.743352, 0.434336, 13.09221], [5.514447, 3.996324, 11.127894], [4.101705, 3.794572, 13.075437], [7.80614, 3.085706, 11.123463], [6.395847, 2.881975, 13.078284], [3.927338, 0.021046, 11.119643], [2.513347, -0.184013, 13.080399], [7.453934, 5.527043, 11.123622], [6.041188, 5.319661, 13.099956], [3.571403, 2.468581, 11.12728], [2.161528, 2.267898, 13.087059], [5.863649, 1.549485, 11.133384], [4.453772, 1.346462, 13.074752], [3.209219, 4.951705, 7.100752], [7.991075, 6.859357, 9.095746], [5.57227, 3.954447, 7.136147], [4.117119, 3.812409, 9.071516], [1.633609, 1.00713, 7.052883], [6.416895, 2.844085, 9.085972], [5.143701, 6.380459, 7.087802], [2.501873, -0.174994, 9.108342], [7.452278, 5.573724, 7.139866], [6.042211, 5.312494, 9.085243], [3.584815, 2.480012, 7.130186], [2.160555, 2.266, 9.071932], [5.828574, 1.49954, 7.12174], [4.429401, 1.332294, 9.070262]]}, "relaxed_by_dft_angstrom": {"symbols": ["Co", "Co", "Co", "Co", "Co", "Co", "Co", "Co", "Co", "Co", "Co", "Co", "Co", "Co", "Co", "Co", "Co", "Co", "Co", "Co", "Co", "Co", "Co", "Co", "Co", "Co", "Co", "Co", "Co", "Co", "Co", "Co", "Co", "Co", "Co", "Co", "F", "Co", "Co", "Co", "Co", "Co", "Co", "Co", "Co", "Co", "Co", "Co", "Co", "Co", "Co", "Co", "Co", "Co", "Co", "Co", "Co", "Co", "Co", "Co", "Co", "Co", "Co", "Co", "Co", "Co", "Co", "Co", "Co", "Co", "Co", "Co", "Co", "Co", "Co", "Co", "Co", "Co", "Co", "Co", "Co", "Co", "Co", "Co"], "cell": [[6.178, 2.140122, 0.0], [1.2356, 6.420366, 0.0], [1.2356, -3.56687, 24.167073]], "positions": [[2.406283, 3.082189, 21.177541], [7.301831, 4.529662, 19.196203], [2.423051, -1.158328, 21.184143], [1.284129, -1.915341, 19.196754], [3.674495, 0.962311, 21.184253], [2.393163, 0.354617, 19.22303], [4.882648, 3.115068, 21.16993], [3.659868, 2.398751, 19.195783], [4.879181, -1.181741, 21.194803], [4.913278, 4.554267, 19.153637], [6.144767, 0.934771, 21.207256], [4.906662, 0.210483, 19.188347], [7.33914, 3.093345, 21.203972], [6.076993, 2.28441, 19.236774], [-0.062007, 0.252095, 1.031314], [7.360092, 4.539033, 23.212574], [1.188318, 2.395733, 1.026382], [1.186144, -1.887126, 23.215807], [2.40897, 4.538892, 1.031382], [2.411095, 0.253307, 23.207423], [3.647611, 6.677139, 1.053097], [3.653292, 2.393361, 23.222542], [3.644395, 2.389731, 1.014045], [3.652649, -1.897317, 23.214144], [4.883841, 4.531477, 1.024139], [4.878745, 0.248186, 23.218714], [6.112331, 6.672374, 1.02698], [6.114364, 2.38906, 23.209549], [-0.011893, 0.303523, 5.050674], [4.919899, 1.65932, 3.032356], [1.103596, 2.337283, 5.049427], [-0.059588, 1.677189, 3.006022], [2.284017, 4.547443, 5.049383], [1.175001, 3.785458, 3.033494], [2.442468, 0.1937, 5.06115], [2.418975, 5.951847, 3.066961], [3.868192, 2.603234, 4.815057], [2.394554, 1.649753, 3.077069], [4.786955, 4.565052, 5.03466], [3.635333, 3.837019, 3.010175], [6.153111, 6.671975, 5.049566], [4.910154, 5.954167, 3.055215], [1.986218, -1.573558, 15.102626], [6.669662, 0.416998, 17.073453], [5.518366, 3.955767, 15.123239], [4.091926, 3.710579, 17.102082], [7.849586, 3.014161, 15.121291], [6.477664, 2.908593, 17.093778], [3.965285, -0.020248, 15.12993], [2.556368, -0.344825, 17.072911], [7.485229, 5.452029, 15.131861], [4.840555, -1.14468, 17.107565], [3.59799, 2.405558, 15.126065], [8.408197, 4.344565, 17.14053], [5.89001, 1.528001, 15.111294], [4.457983, 1.320183, 17.143752], [3.251847, 4.856848, 11.118217], [6.770405, 0.375929, 13.081376], [5.536861, 3.943002, 11.112457], [4.133748, 3.731189, 13.079089], [7.838581, 3.026884, 11.116507], [6.432501, 2.824463, 13.082095], [3.959343, -0.030424, 11.113723], [2.543399, -0.241095, 13.08452], [7.487478, 5.461642, 11.11637], [6.071097, 5.267043, 13.073212], [3.600044, 2.411763, 11.10641], [2.190149, 2.21443, 13.080739], [5.890994, 1.49487, 11.117862], [4.479049, 1.290671, 13.075869], [3.289646, 4.887113, 7.119421], [8.028228, 6.792354, 9.101737], [5.604107, 3.919496, 7.131724], [4.132185, 3.719716, 9.042325], [1.61736, 0.906285, 7.100832], [6.427245, 2.801114, 9.093769], [5.147281, 6.342133, 7.106044], [2.534287, -0.23064, 9.090832], [7.490173, 5.530485, 7.105068], [6.077031, 5.263496, 9.071574], [3.602379, 2.403463, 7.017984], [2.205212, 2.21162, 9.041445], [5.901639, 1.444189, 7.121851], [4.469533, 1.294437, 9.043235]]}}], "run_times": ["r²SCAN lattice constants in the DFT code (2 atoms): 114 s on 16 vCPUs (AMD EPYC).", "r²SCAN equation of state in the DFT code (2 atoms): 35 s on 16 vCPUs (AMD EPYC).", "vibrations with the learned potential PET-OMat (96 atoms): 72 s on 16 vCPUs (AMD EPYC).", "search for sites, and vibrations, with the learned potential PET-MAD, 4 runs (80 to 96 atoms): 232 to 516 s each on 16 vCPUs (AMD EPYC).", "r²SCAN relaxation, 12 runs (80 to 96 atoms): 153 to 5,539 s each on 60 vCPUs (AMD EPYC, Intel Xeon).", "r²SCAN relaxation, 2 runs (84 to 96 atoms): 227 to 2,105 s each on 16 vCPUs (AMD EPYC, Intel Xeon).", "search for the boundary's structure with the learned potential PET-OMat, 3 runs (80 to 96 atoms): 78 to 117 s each on 16 vCPUs (Intel Xeon)."]}